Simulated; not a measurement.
{"material": "Sb in Ti at 450 K", "family": "solutes at the grain boundaries of liners, plugs and other chip metals", "design": {"metal": "Ti", "solute": "Sb", "kelvin": 450}, "subject": "A solute's segregation to high-angle grain boundaries of a metal", "method": "The DFT code: r²SCAN with PAW at 420 eV and Gaussian smearing of 0.2 eV, extrapolated to none, with spin where the host is Co, and a starting spin on solutes that may keep one. One solute lies in a crystal of 96 to 128 atoms, or at one of three high-angle boundaries in a periodic bicrystal of 80 to 112. The learned potential PET-OMat (or PET-MAD, for Ti, and for O and F in Co, Mo and W) picks up to four sites at each, and DFT relaxes them. The boundaries' widths, the harmonic vibrations and the thermal expansion come from such a potential. White and Coghlan's isotherm combines the sites. Each energy is corrected, from DFT's stress, for the strain that the cell would release if the grain could swell or the boundary widen. The boundary's stiffness is the potential's.", "check_against_measurements": {"summary": "No usable free energy of one solute was found measured in any of these metals, so the checks are on others. On fourteen pairs in Cu, Ni, Al, Pt and Nb, the change between two solutes was 0.28 eV off, against 0.46 for predicting no change, and on ten in Fe it was 0.55 against 0.35, mostly since P and S were 1.1 and 0.7 eV too strong, with nearly every large change in the right direction. The measured values were about 0.6 of ours, so the error grows with the strength. Four pairs in hcp metals were checked, which is too few for a verdict. Ca and Y in Mg (−0.37 and −0.25 eV) were near the −0.32 and −0.27 that we derived from single boundaries' profiles (Mouhib 2024, whose own value from the peak is about −0.16, and Robson 2016). Co and Cr in Zr were too strong by 1.2 and 0.5 eV, against tracer diffusion's −0.07 and 0 (Corvalán Moya 2007), and the cause is unchecked. In an as-grown Ru film, which needn't be at equilibrium, one impurity that segregates in our calculation wasn't enriched at the boundaries (Wang and co-workers). Nothing checks the deepest site or the added volume, and the clean boundaries' energies, which the reports print, failed a check against hot metals, by threefold in W and Mo.", "properties": {"free energy of segregation to the boundaries": {"bar": "unchecked", "least_change_taken_as_resolved": "0.7 eV"}}, "failed": {"a clean boundary's energy": "an error in a change of 0.60 in the logarithm, against a bar of 0.30 and 0.50 for predicting no change"}}, "limits": "Three ordered boundaries stand for a polycrystal's. The sites fill independently, so solutes neither attract nor repel one another, beyond their own images 5 to 10 Å away. Whether the solute would dissolve or precipitate isn't tested. A site is set aside if the boundary rebuilds around it and stays so without the solute. In the small cell one grain can slide about 1 Å towards a solute. Such sites are kept, and their number is rough. A solute with no preference comes out near −0.05 eV, since the sites that are counted can make several monolayers. The boundaries in Ti, hcp Co and Au include twins or other boundaries of low energy, since some that are more general rebuild in the potential. r²SCAN in the DFT code gives hcp Co a fault of −75 mJ/m², against a measured 27 (Korner 1983), and magnetises Pd, which is held nonmagnetic here. The causes are unchecked. A solute with spin starts from one state in each cell, and no lower one is sought. In test cells of non-magnetic metals, of which only Cu's had a grain boundary, other starts lowered none by more than 0.13 eV, except Co in Au (0.7 eV). At the twist boundaries of Ti and hcp Co, the k-mesh lacks some of the cell's symmetry along its long axis, which the DFT code may warn of. The effect wasn't measured.", "values": [{"property": "volume that one dissolved atom adds", "value": 2.663, "unit": "Å³"}, {"property": "free energy of segregation to the boundaries", "value": -0.36, "unit": "eV"}, {"property": "segregation energy at the deepest site that was calculated", "value": -0.421, "unit": "eV"}], "free_energy_of_segregation_eV_by_kelvin": {"400": -0.365, "500": -0.355, "600": -0.346, "700": -0.341, "800": -0.34, "900": -0.343}, "report": "Ti is hcp here, with a = 2.935 Å, c = 4.637 Å and a bulk modulus of 118 GPa.\nIn the grain, Sb (in place of one Ti, 12 neighbours at 2.90–2.94 Å and the next at 4.16) changes the volume by +2.66 Å³, or +15% of one Ti atom's. The learned potential PET-MAD relaxed that cell, and r²SCAN relaxed it further.\nThe energy to move one Sb from the grain to each site, without vibrations, so that a negative one attracts it. The learned potential PET-MAD picked and first relaxed these sites, and r²SCAN in the DFT code relaxed them further wherever its forces asked for that. A site's number names a place in that clean boundary, and is the same for every solute in this metal. Its count can take in other sites that are nearly alike.\n  Σ13(31-40) tilt, clean 0.84 J/m² at 0 K:\n    -0.05 eV, counted as 2.0 sites/nm² (in place of one Ti, 0.0 Å from site 17, 12 neighbours at 2.77–3.00 Å and the next at 4.13)\n    +0.02 eV, counted as 2.0 sites/nm² (in place of one Ti, 0.1 Å from site 10, 12 neighbours at 2.76–3.16 Å and the next at 4.07)\n    +0.07 eV, counted as 2.0 sites/nm² (in place of one Ti, 0.1 Å from site 16, 12 neighbours at 2.76–3.01 Å and the next at 4.06)\n  (10-11) twin, clean 0.12 J/m² at 0 K:\n    -0.07 eV, counted as 25.8 sites/nm² (in place of one Ti, 0.0 Å from site 8, with like sites only 2.86 Å apart, 12 neighbours at 2.83–2.95 Å and the next at 4.19)\n    -0.06 eV, counted as 12.9 sites/nm² (in place of one Ti, 0.0 Å from site 8, with like sites only 2.88 Å apart, 12 neighbours at 2.85–2.98 Å and the next at 4.15)\n    -0.01 eV, counted as 6.4 sites/nm² (in place of one Ti, 0.1 Å from site 2, with like sites only 2.94 Å apart, 11 neighbours at 2.76–2.94 Å and the next at 4.03)\n  Σ7(0001) twist, clean 0.39 J/m² at 0 K:\n    -0.42 eV, counted as 11.5 sites/nm² (in place of one Ti, 0.2 Å from site 3, with like sites only 2.95 Å apart, 12 neighbours at 2.83–3.00 Å and the next at 4.10)\n    -0.40 eV, counted as 11.5 sites/nm² (in place of one Ti, 0.2 Å from site 2, with like sites only 2.93 Å apart, 12 neighbours at 2.83–2.99 Å and the next at 4.08)\n    -0.12 eV, counted as 15.3 sites/nm² (in place of one Ti, 0.0 Å from site 6, with like sites only 2.92 Å apart, 12 neighbours at 2.84–3.00 Å and the next at 4.14)\nTo the three boundaries together, at 450 K and a quarter of a monolayer, the free energy of segregation is -0.36 eV. It would be -0.38 without the vibrations and thermal expansion, which are the learned potential's, on the structures that it relaxed.\nThe isotherm gives every solute a lone atom's energy, even on neighbouring sites. If only every second one could fill where like sites are marked as close, and no site but those listed, the free energy would be -0.30 eV.", "cells": [{"cell": "clean grain", "k_mesh": [5, 5, 4], "energy_eV": -240419.26746947475, "stress_GPa": [[-0.0823, -0.0, 0.0], [-0.0, -0.0823, 0.0], [0.0, 0.0, -0.0944]], "total_site_moment_bohr_magnetons": 0.0, "start_made_by": "the ideal lattice", "start_angstrom": {"symbols": ["Ti", "Ti", "Ti", "Ti", "Ti", "Ti", "Ti", "Ti", "Ti", "Ti", "Ti", "Ti", "Ti", "Ti", "Ti", "Ti", "Ti", "Ti", "Ti", "Ti", "Ti", "Ti", "Ti", "Ti", "Ti", "Ti", "Ti", "Ti", "Ti", "Ti", "Ti", "Ti", "Ti", "Ti", "Ti", "Ti", "Ti", "Ti", "Ti", "Ti", "Ti", "Ti", "Ti", "Ti", "Ti", "Ti", "Ti", "Ti", "Ti", "Ti", "Ti", "Ti", "Ti", "Ti", "Ti", "Ti", "Ti", "Ti", "Ti", "Ti", "Ti", "Ti", "Ti", "Ti", "Ti", "Ti", "Ti", "Ti", "Ti", "Ti", "Ti", "Ti", "Ti", "Ti", "Ti", "Ti", "Ti", "Ti", "Ti", "Ti", "Ti", "Ti", "Ti", "Ti", "Ti", "Ti", "Ti", "Ti", "Ti", "Ti", "Ti", "Ti", "Ti", "Ti", "Ti", "Ti"], "cell": [[11.7404, 0.0, 0.0], [-5.8702, 10.167485, 0.0], [0.0, 0.0, 13.9107]], "positions": [[0.0, 0.0, 0.0], [0.0, 1.694581, 2.31845], [0.0, 0.0, 4.6369], [0.0, 1.694581, 6.95535], [0.0, 0.0, 9.2738], [0.0, 1.694581, 11.59225], [-1.46755, 2.541871, 0.0], [-1.46755, 4.236452, 2.31845], [-1.46755, 2.541871, 4.6369], [-1.46755, 4.236452, 6.95535], [-1.46755, 2.541871, 9.2738], [-1.46755, 4.236452, 11.59225], [-2.9351, 5.083742, 0.0], [-2.9351, 6.778323, 2.31845], [-2.9351, 5.083742, 4.6369], [-2.9351, 6.778323, 6.95535], [-2.9351, 5.083742, 9.2738], [-2.9351, 6.778323, 11.59225], [-4.40265, 7.625613, 0.0], [-4.40265, 9.320194, 2.31845], [-4.40265, 7.625613, 4.6369], [-4.40265, 9.320194, 6.95535], [-4.40265, 7.625613, 9.2738], [-4.40265, 9.320194, 11.59225], [2.9351, 0.0, 0.0], [2.9351, 1.694581, 2.31845], [2.9351, 0.0, 4.6369], [2.9351, 1.694581, 6.95535], [2.9351, 0.0, 9.2738], [2.9351, 1.694581, 11.59225], [1.46755, 2.541871, 0.0], [1.46755, 4.236452, 2.31845], [1.46755, 2.541871, 4.6369], [1.46755, 4.236452, 6.95535], [1.46755, 2.541871, 9.2738], [1.46755, 4.236452, 11.59225], [0.0, 5.083742, 0.0], [0.0, 6.778323, 2.31845], [0.0, 5.083742, 4.6369], [0.0, 6.778323, 6.95535], [0.0, 5.083742, 9.2738], [0.0, 6.778323, 11.59225], [-1.46755, 7.625613, 0.0], [-1.46755, 9.320194, 2.31845], [-1.46755, 7.625613, 4.6369], [-1.46755, 9.320194, 6.95535], [-1.46755, 7.625613, 9.2738], [-1.46755, 9.320194, 11.59225], [5.8702, 0.0, 0.0], [5.8702, 1.694581, 2.31845], [5.8702, 0.0, 4.6369], [5.8702, 1.694581, 6.95535], [5.8702, 0.0, 9.2738], [5.8702, 1.694581, 11.59225], [4.40265, 2.541871, 0.0], [4.40265, 4.236452, 2.31845], [4.40265, 2.541871, 4.6369], [4.40265, 4.236452, 6.95535], [4.40265, 2.541871, 9.2738], [4.40265, 4.236452, 11.59225], [2.9351, 5.083742, 0.0], [2.9351, 6.778323, 2.31845], [2.9351, 5.083742, 4.6369], [2.9351, 6.778323, 6.95535], [2.9351, 5.083742, 9.2738], [2.9351, 6.778323, 11.59225], [1.46755, 7.625613, 0.0], [1.46755, 9.320194, 2.31845], [1.46755, 7.625613, 4.6369], [1.46755, 9.320194, 6.95535], [1.46755, 7.625613, 9.2738], [1.46755, 9.320194, 11.59225], [8.8053, 0.0, 0.0], [8.8053, 1.694581, 2.31845], [8.8053, 0.0, 4.6369], [8.8053, 1.694581, 6.95535], [8.8053, 0.0, 9.2738], [8.8053, 1.694581, 11.59225], [7.33775, 2.541871, 0.0], [7.33775, 4.236452, 2.31845], [7.33775, 2.541871, 4.6369], [7.33775, 4.236452, 6.95535], [7.33775, 2.541871, 9.2738], [7.33775, 4.236452, 11.59225], [5.8702, 5.083742, 0.0], [5.8702, 6.778323, 2.31845], [5.8702, 5.083742, 4.6369], [5.8702, 6.778323, 6.95535], [5.8702, 5.083742, 9.2738], [5.8702, 6.778323, 11.59225], [4.40265, 7.625613, 0.0], [4.40265, 9.320194, 2.31845], [4.40265, 7.625613, 4.6369], [4.40265, 9.320194, 6.95535], [4.40265, 7.625613, 9.2738], [4.40265, 9.320194, 11.59225]]}, "relaxed_by_dft_angstrom": {"symbols": ["Ti", "Ti", "Ti", "Ti", "Ti", "Ti", "Ti", "Ti", "Ti", "Ti", "Ti", "Ti", "Ti", "Ti", "Ti", "Ti", "Ti", "Ti", "Ti", "Ti", "Ti", "Ti", "Ti", "Ti", "Ti", "Ti", "Ti", "Ti", "Ti", "Ti", "Ti", "Ti", "Ti", "Ti", "Ti", "Ti", "Ti", "Ti", "Ti", "Ti", "Ti", "Ti", "Ti", "Ti", "Ti", "Ti", "Ti", "Ti", "Ti", "Ti", "Ti", "Ti", "Ti", "Ti", "Ti", "Ti", "Ti", "Ti", "Ti", "Ti", "Ti", "Ti", "Ti", "Ti", "Ti", "Ti", "Ti", "Ti", "Ti", "Ti", "Ti", "Ti", "Ti", "Ti", "Ti", "Ti", "Ti", "Ti", "Ti", "Ti", "Ti", "Ti", "Ti", "Ti", "Ti", "Ti", "Ti", "Ti", "Ti", "Ti", "Ti", "Ti", "Ti", "Ti", "Ti", "Ti"], "cell": [[11.7404, 0.0, 0.0], [-5.8702, 10.167485, 0.0], [0.0, 0.0, 13.9107]], "positions": [[-0.0, -0.0, -0.0], [0.0, 1.694581, 2.31845], [-0.0, -0.0, 4.6369], [0.0, 1.694581, 6.95535], [-0.0, -0.0, 9.2738], [0.0, 1.694581, 11.59225], [-1.46755, 2.541871, -0.0], [-1.46755, 4.236452, 2.31845], [-1.46755, 2.541871, 4.6369], [-1.46755, 4.236452, 6.95535], [-1.46755, 2.541871, 9.2738], [-1.46755, 4.236452, 11.59225], [-2.9351, 5.083742, -0.0], [-2.9351, 6.778323, 2.31845], [-2.9351, 5.083742, 4.6369], [-2.9351, 6.778323, 6.95535], [-2.9351, 5.083742, 9.2738], [-2.9351, 6.778323, 11.59225], [-4.40265, 7.625613, -0.0], [-4.40265, 9.320194, 2.31845], [-4.40265, 7.625613, 4.6369], [-4.40265, 9.320194, 6.95535], [-4.40265, 7.625613, 9.2738], [-4.40265, 9.320194, 11.59225], [2.9351, -0.0, -0.0], [2.9351, 1.694581, 2.31845], [2.9351, -0.0, 4.6369], [2.9351, 1.694581, 6.95535], [2.9351, -0.0, 9.2738], [2.9351, 1.694581, 11.59225], [1.46755, 2.541871, -0.0], [1.46755, 4.236452, 2.31845], [1.46755, 2.541871, 4.6369], [1.46755, 4.236452, 6.95535], [1.46755, 2.541871, 9.2738], [1.46755, 4.236452, 11.59225], [-0.0, 5.083742, -0.0], [-0.0, 6.778323, 2.31845], [-0.0, 5.083742, 4.6369], [-0.0, 6.778323, 6.95535], [-0.0, 5.083742, 9.2738], [-0.0, 6.778323, 11.59225], [-1.46755, 7.625613, -0.0], [-1.46755, 9.320194, 2.31845], [-1.46755, 7.625613, 4.6369], [-1.46755, 9.320194, 6.95535], [-1.46755, 7.625613, 9.2738], [-1.46755, 9.320194, 11.59225], [5.8702, -0.0, -0.0], [5.8702, 1.694581, 2.31845], [5.8702, -0.0, 4.6369], [5.8702, 1.694581, 6.95535], [5.8702, -0.0, 9.2738], [5.8702, 1.694581, 11.59225], [4.40265, 2.541871, -0.0], [4.40265, 4.236452, 2.31845], [4.40265, 2.541871, 4.6369], [4.40265, 4.236452, 6.95535], [4.40265, 2.541871, 9.2738], [4.40265, 4.236452, 11.59225], [2.9351, 5.083742, -0.0], [2.9351, 6.778323, 2.31845], [2.9351, 5.083742, 4.6369], [2.9351, 6.778323, 6.95535], [2.9351, 5.083742, 9.2738], [2.9351, 6.778323, 11.59225], [1.46755, 7.625613, -0.0], [1.46755, 9.320194, 2.31845], [1.46755, 7.625613, 4.6369], [1.46755, 9.320194, 6.95535], [1.46755, 7.625613, 9.2738], [1.46755, 9.320194, 11.59225], [8.8053, -0.0, -0.0], [8.8053, 1.694581, 2.31845], [8.8053, -0.0, 4.6369], [8.8053, 1.694581, 6.95535], [8.8053, -0.0, 9.2738], [8.8053, 1.694581, 11.59225], [7.33775, 2.541871, -0.0], [7.33775, 4.236452, 2.31845], [7.33775, 2.541871, 4.6369], [7.33775, 4.236452, 6.95535], [7.33775, 2.541871, 9.2738], [7.33775, 4.236452, 11.59225], [5.8702, 5.083742, -0.0], [5.8702, 6.778323, 2.31845], [5.8702, 5.083742, 4.6369], [5.8702, 6.778323, 6.95535], [5.8702, 5.083742, 9.2738], [5.8702, 6.778323, 11.59225], [4.40265, 7.625613, -0.0], [4.40265, 9.320194, 2.31845], [4.40265, 7.625613, 4.6369], [4.40265, 9.320194, 6.95535], [4.40265, 7.625613, 9.2738], [4.40265, 9.320194, 11.59225]]}}, {"cell": "grain with one Sb", "site": "in place of one Ti, 12 neighbours at 2.90–2.94 Å and the next at 4.16", "energy_from_the_grain_eV": 0.0, "k_mesh": [5, 5, 4], "energy_eV": -244415.36720977057, "stress_GPa": [[-0.1966, 0.0, -0.0], [0.0, -0.1966, -0.0], [-0.0, -0.0, -0.4312]], "total_site_moment_bohr_magnetons": 0.0, "start_made_by": "relaxation in the learned potential PET-MAD", "start_angstrom": {"symbols": ["Sb", "Ti", "Ti", "Ti", "Ti", "Ti", "Ti", "Ti", "Ti", "Ti", "Ti", "Ti", "Ti", "Ti", "Ti", "Ti", "Ti", "Ti", "Ti", "Ti", "Ti", "Ti", "Ti", "Ti", "Ti", "Ti", "Ti", "Ti", "Ti", "Ti", "Ti", "Ti", "Ti", "Ti", "Ti", "Ti", "Ti", "Ti", "Ti", "Ti", "Ti", "Ti", "Ti", "Ti", "Ti", "Ti", "Ti", "Ti", "Ti", "Ti", "Ti", "Ti", "Ti", "Ti", "Ti", "Ti", "Ti", "Ti", "Ti", "Ti", "Ti", "Ti", "Ti", "Ti", "Ti", "Ti", "Ti", "Ti", "Ti", "Ti", "Ti", "Ti", "Ti", "Ti", "Ti", "Ti", "Ti", "Ti", "Ti", "Ti", "Ti", "Ti", "Ti", "Ti", "Ti", "Ti", "Ti", "Ti", "Ti", "Ti", "Ti", "Ti", "Ti", "Ti", "Ti", "Ti"], "cell": [[11.7404, 0.0, 0.0], [-5.8702, 10.167485, 0.0], [0.0, 0.0, 13.9107]], "positions": [[0.000944, 0.003896, 0.004883], [0.000944, 1.702489, 2.340509], [0.000944, 0.003896, 4.618728], [0.000944, 1.694456, 6.960233], [0.000944, 0.003896, 9.301738], [0.000944, 1.702489, 11.579957], [-1.507737, 2.537657, 0.004883], [-1.464328, 4.229126, 2.322233], [-1.462143, 2.546785, 4.64654], [-1.464196, 4.243922, 6.960233], [-1.462143, 2.546785, 9.273926], [-1.464328, 4.229126, 11.598233], [-2.920031, 5.095793, 0.004883], [-2.942736, 6.789803, 2.322233], [-2.937526, 5.085693, 4.638538], [-2.929856, 6.78252, 6.960233], [-2.937526, 5.085693, 9.281929], [-2.942736, 6.789803, 11.598233], [-4.429295, 7.597945, 0.004883], [-4.398231, 9.322085, 2.340509], [-4.398593, 7.632866, 4.64654], [-4.405188, 9.326101, 6.960233], [-4.398593, 7.632866, 9.273926], [-4.398231, 9.322085, 11.579957], [2.949586, 0.043571, 0.004883], [2.970901, 1.718601, 2.36073], [2.934694, -0.000477, 4.64654], [2.935008, 1.697879, 6.960233], [2.934694, -0.000477, 9.273926], [2.970901, 1.718601, 11.559736], [1.509625, 2.537657, 0.004883], [1.466217, 4.229126, 2.322233], [1.464032, 2.546785, 4.64654], [1.466084, 4.243922, 6.960233], [1.464032, 2.546785, 9.273926], [1.466217, 4.229126, 11.598233], [0.000944, 5.05333, 0.004883], [0.000944, 6.782219, 2.301985], [0.000944, 5.090138, 4.635494], [0.000944, 6.782219, 6.960233], [0.000944, 5.090138, 9.284973], [0.000944, 6.782219, 11.618481], [-1.496318, 7.646664, 0.004883], [-1.477463, 9.32773, 2.322233], [-1.464442, 7.62826, 4.635494], [-1.464716, 9.320216, 6.960233], [-1.464442, 7.62826, 9.284973], [-1.477463, 9.32773, 11.598233], [5.871144, -0.012413, 0.004883], [5.871144, 1.700495, 2.31843], [5.871144, 0.007788, 4.638538], [5.871144, 1.693519, 6.960233], [5.871144, 0.007788, 9.281929], [5.871144, 1.700495, 11.602036], [4.392987, 2.539643, 0.004883], [4.405342, 4.239339, 2.31843], [4.410507, 2.549759, 4.653031], [4.399301, 4.242827, 6.960233], [4.410507, 2.549759, 9.267435], [4.405342, 4.239339, 11.602036], [2.92192, 5.095793, 0.004883], [2.944624, 6.789803, 2.322233], [2.939415, 5.085693, 4.638538], [2.931744, 6.78252, 6.960233], [2.939415, 5.085693, 9.281929], [2.944624, 6.789803, 11.598233], [1.498207, 7.646664, 0.004883], [1.479352, 9.32773, 2.322233], [1.46633, 7.62826, 4.635494], [1.466604, 9.320216, 6.960233], [1.46633, 7.62826, 9.284973], [1.479352, 9.32773, 11.598233], [8.792702, 0.043571, 0.004883], [8.771388, 1.718601, 2.36073], [8.807594, -0.000477, 4.64654], [8.80728, 1.697879, 6.960233], [8.807594, -0.000477, 9.273926], [8.771388, 1.718601, 11.559736], [7.349301, 2.539643, 0.004883], [7.336946, 4.239339, 2.31843], [7.331781, 2.549759, 4.653031], [7.342988, 4.242827, 6.960233], [7.331781, 2.549759, 9.267435], [7.336946, 4.239339, 11.602036], [5.871144, 5.099887, 0.004883], [5.871144, 6.741971, 2.36073], [5.871144, 5.079656, 4.653031], [5.871144, 6.783415, 6.960233], [5.871144, 5.079656, 9.267435], [5.871144, 6.741971, 11.559736], [4.431183, 7.597945, 0.004883], [4.400119, 9.322085, 2.340509], [4.400482, 7.632866, 4.64654], [4.407076, 9.326101, 6.960233], [4.400482, 7.632866, 9.273926], [4.400119, 9.322085, 11.579957]]}, "relaxed_by_dft_angstrom": {"symbols": ["Sb", "Ti", "Ti", "Ti", "Ti", "Ti", "Ti", "Ti", "Ti", "Ti", "Ti", "Ti", "Ti", "Ti", "Ti", "Ti", "Ti", "Ti", "Ti", "Ti", "Ti", "Ti", "Ti", "Ti", "Ti", "Ti", "Ti", "Ti", "Ti", "Ti", "Ti", "Ti", "Ti", "Ti", "Ti", "Ti", "Ti", "Ti", "Ti", "Ti", "Ti", "Ti", "Ti", "Ti", "Ti", "Ti", "Ti", "Ti", "Ti", "Ti", "Ti", "Ti", "Ti", "Ti", "Ti", "Ti", "Ti", "Ti", "Ti", "Ti", "Ti", "Ti", "Ti", "Ti", "Ti", "Ti", "Ti", "Ti", "Ti", "Ti", "Ti", "Ti", "Ti", "Ti", "Ti", "Ti", "Ti", "Ti", "Ti", "Ti", "Ti", "Ti", "Ti", "Ti", "Ti", "Ti", "Ti", "Ti", "Ti", "Ti", "Ti", "Ti", "Ti", "Ti", "Ti", "Ti"], "cell": [[11.7404, 0.0, 0.0], [-5.8702, 10.167485, 0.0], [0.0, 0.0, 13.9107]], "positions": [[0.000944, 0.003896, 0.004883], [0.000944, 1.703108, 2.356835], [0.000944, 0.003896, 4.626483], [0.000944, 1.69577, 6.960233], [0.000944, 0.003896, 9.293983], [0.000944, 1.703108, 11.563631], [-1.495286, 2.539668, 0.004883], [-1.468395, 4.229639, 2.32799], [-1.46147, 2.546998, 4.644429], [-1.467694, 4.244738, 6.960233], [-1.46147, 2.546998, 9.276037], [-1.468395, 4.229639, 11.592476], [-2.928238, 5.091055, 0.004883], [-2.944324, 6.786025, 2.32799], [-2.937424, 5.085752, 4.639173], [-2.930898, 6.779082, 6.960233], [-2.937424, 5.085752, 9.281293], [-2.944324, 6.786025, 11.592476], [-4.421328, 7.607722, 0.004883], [-4.397695, 9.321775, 2.356835], [-4.398073, 7.633342, 4.644429], [-4.40405, 9.325444, 6.960233], [-4.398073, 7.633342, 9.276037], [-4.397695, 9.321775, 11.563631], [2.945102, 0.031784, 0.004883], [2.977442, 1.722378, 2.35602], [2.934542, -0.001167, 4.644429], [2.928657, 1.694212, 6.960233], [2.934542, -0.001167, 9.276037], [2.977442, 1.722378, 11.564446], [1.497175, 2.539668, 0.004883], [1.470283, 4.229639, 2.32799], [1.463359, 2.546998, 4.644429], [1.469583, 4.244738, 6.960233], [1.463359, 2.546998, 9.276037], [1.470283, 4.229639, 11.592476], [0.000944, 5.075121, 0.004883], [0.000944, 6.782219, 2.307475], [0.000944, 5.092293, 4.638021], [0.000944, 6.782219, 6.960233], [0.000944, 5.092293, 9.282445], [0.000944, 6.782219, 11.612991], [-1.477446, 7.635769, 0.004883], [-1.474986, 9.330994, 2.32799], [-1.462575, 7.627183, 4.638021], [-1.46226, 9.322838, 6.960233], [-1.462575, 7.627183, 9.282445], [-1.474986, 9.330994, 11.592476], [5.871144, -0.002938, 0.004883], [5.871144, 1.710633, 2.325769], [5.871144, 0.00767, 4.639173], [5.871144, 1.69144, 6.960233], [5.871144, 0.00767, 9.281293], [5.871144, 1.710633, 11.594697], [4.413994, 2.551772, 0.004883], [4.414121, 4.23427, 2.325769], [4.410225, 2.549596, 4.656825], [4.3975, 4.243867, 6.960233], [4.410225, 2.549596, 9.263641], [4.414121, 4.23427, 11.594697], [2.930126, 5.091055, 0.004883], [2.946213, 6.786025, 2.32799], [2.939313, 5.085752, 4.639173], [2.932786, 6.779082, 6.960233], [2.939313, 5.085752, 9.281293], [2.946213, 6.786025, 11.592476], [1.479335, 7.635769, 0.004883], [1.476874, 9.330994, 2.32799], [1.464464, 7.627183, 4.638021], [1.464148, 9.322838, 6.960233], [1.464464, 7.627183, 9.282445], [1.476874, 9.330994, 11.592476], [8.797186, 0.031784, 0.004883], [8.764846, 1.722378, 2.35602], [8.807747, -0.001167, 4.644429], [8.813632, 1.694212, 6.960233], [8.807747, -0.001167, 9.276037], [8.764846, 1.722378, 11.564446], [7.328294, 2.551772, 0.004883], [7.328167, 4.23427, 2.325769], [7.332063, 2.549596, 4.656825], [7.344788, 4.243867, 6.960233], [7.332063, 2.549596, 9.263641], [7.328167, 4.23427, 11.594697], [5.871144, 5.07563, 0.004883], [5.871144, 6.734417, 2.35602], [5.871144, 5.079982, 4.656825], [5.871144, 6.79075, 6.960233], [5.871144, 5.079982, 9.263641], [5.871144, 6.734417, 11.564446], [4.423217, 7.607722, 0.004883], [4.399584, 9.321775, 2.356835], [4.399961, 7.633342, 4.644429], [4.405939, 9.325444, 6.960233], [4.399961, 7.633342, 9.276037], [4.399584, 9.321775, 11.563631]]}}, {"cell": "clean Σ13(31-40) tilt boundary", "k_mesh": [4, 3, 2], "energy_eV": -280478.9120762817, "stress_GPa": [[-3.136, -0.0759, -0.1435], [-0.0759, -0.3206, -0.0244], [-0.1435, -0.0244, -0.8672]], "total_site_moment_bohr_magnetons": 0.0, "start_made_by": "relaxation in the learned potential PET-MAD", "start_angstrom": {"symbols": ["Ti", "Ti", "Ti", "Ti", "Ti", "Ti", "Ti", "Ti", "Ti", "Ti", "Ti", "Ti", "Ti", "Ti", "Ti", "Ti", "Ti", "Ti", "Ti", "Ti", "Ti", "Ti", "Ti", "Ti", "Ti", "Ti", "Ti", "Ti", "Ti", "Ti", "Ti", "Ti", "Ti", "Ti", "Ti", "Ti", "Ti", "Ti", "Ti", "Ti", "Ti", "Ti", "Ti", "Ti", "Ti", "Ti", "Ti", "Ti", "Ti", "Ti", "Ti", "Ti", "Ti", "Ti", "Ti", "Ti", "Ti", "Ti", "Ti", "Ti", "Ti", "Ti", "Ti", "Ti", "Ti", "Ti", "Ti", "Ti", "Ti", "Ti", "Ti", "Ti", "Ti", "Ti", "Ti", "Ti", "Ti", "Ti", "Ti", "Ti", "Ti", "Ti", "Ti", "Ti", "Ti", "Ti", "Ti", "Ti", "Ti", "Ti", "Ti", "Ti", "Ti", "Ti", "Ti", "Ti", "Ti", "Ti", "Ti", "Ti", "Ti", "Ti", "Ti", "Ti", "Ti", "Ti", "Ti", "Ti", "Ti", "Ti", "Ti", "Ti"], "cell": [[9.2738, 0.0, 0.0], [0.0, 10.582654, 0.0], [2.086605, -4.938572, 19.524311]], "positions": [[8.28454, 0.054344, 15.128377], [10.50137, 6.194177, 14.885966], [7.538523, 2.852863, 15.818952], [10.363365, -1.494287, 15.483573], [8.005874, 5.680644, 16.382661], [10.213457, 1.228113, 16.4364], [7.984972, -2.030272, 17.153544], [10.044853, 4.093215, 16.814181], [7.900077, 0.761094, 18.014877], [10.309619, -3.689929, 17.655989], [7.80404, 3.67524, 18.53224], [10.24223, -0.876169, 18.376243], [7.956606, -4.107916, 19.294708], [10.191912, 2.090138, 19.084585], [1.199149, 3.616692, 0.462917], [3.434455, 9.814746, 0.252795], [1.148831, 6.582999, 1.17126], [3.587021, 2.03159, 1.015263], [1.081442, 9.396759, 1.891513], [3.490984, 4.945736, 1.532626], [1.346208, 1.613615, 2.733321], [3.40609, 7.737102, 2.393959], [1.177604, 4.478717, 3.111103], [3.385187, 0.026186, 3.164842], [1.027696, 7.201117, 4.06393], [3.852539, 2.853967, 3.72855], [0.889691, -0.487348, 4.661536], [3.106521, 5.652486, 4.419126], [9.22433, 2.667513, 14.161333], [3.19349, -2.632634, 14.402546], [8.777668, 5.357126, 13.477312], [1.925109, 0.89383, 13.749151], [9.54044, -2.452385, 12.815077], [2.073404, 3.833525, 13.125368], [9.078475, 0.382243, 12.218897], [2.203842, 6.518549, 12.106542], [9.113709, 3.333952, 11.418415], [2.378839, -1.214925, 11.834881], [9.151986, 6.068601, 10.530876], [2.144233, 1.670867, 11.042547], [9.231581, -1.655996, 10.125378], [2.240914, 4.457767, 10.149531], [9.150147, 1.249063, 9.397972], [2.15948, 7.362826, 9.422124], [9.246828, 4.035963, 8.504955], [2.239075, -0.361771, 9.016626], [9.012222, 6.921755, 7.712621], [2.277352, 2.372878, 8.129088], [9.187219, -0.811719, 7.44096], [2.312587, 5.324586, 7.328606], [9.317657, 1.873305, 6.422135], [1.850622, 8.159215, 6.732426], [9.465952, 4.813, 5.798351], [2.613393, 0.349703, 6.07019], [8.197571, 8.339464, 5.144956], [2.166732, 3.039317, 5.38617], [3.64764, 0.054344, 15.128377], [5.86447, 6.194177, 14.885966], [2.901623, 2.852863, 15.818952], [5.726465, -1.494287, 15.483573], [3.368974, 5.680644, 16.382661], [5.576557, 1.228113, 16.4364], [3.348072, -2.030272, 17.153544], [5.407953, 4.093215, 16.814181], [3.263177, 0.761094, 18.014877], [5.672719, -3.689929, 17.655989], [3.16714, 3.67524, 18.53224], [5.60533, -0.876169, 18.376243], [3.319706, -4.107916, 19.294708], [5.555012, 2.090138, 19.084585], [5.836049, 3.616692, 0.462917], [8.071355, 9.814746, 0.252795], [5.785731, 6.582999, 1.17126], [8.223921, 2.03159, 1.015263], [5.718342, 9.396759, 1.891513], [8.127884, 4.945736, 1.532626], [5.983108, 1.613615, 2.733321], [8.04299, 7.737102, 2.393959], [5.814504, 4.478717, 3.111103], [8.022087, 0.026186, 3.164842], [5.664596, 7.201117, 4.06393], [8.489439, 2.853967, 3.72855], [5.526591, -0.487348, 4.661536], [7.743421, 5.652486, 4.419126], [4.58743, 2.667513, 14.161333], [7.83039, -2.632634, 14.402546], [4.140768, 5.357126, 13.477312], [6.562009, 0.89383, 13.749151], [4.90354, -2.452385, 12.815077], [6.710304, 3.833525, 13.125368], [4.441575, 0.382243, 12.218897], [6.840742, 6.518549, 12.106542], [4.476809, 3.333952, 11.418415], [7.015739, -1.214925, 11.834881], [4.515086, 6.068601, 10.530876], [6.781133, 1.670867, 11.042547], [4.594681, -1.655996, 10.125378], [6.877814, 4.457767, 10.149531], [4.513247, 1.249063, 9.397972], [6.79638, 7.362826, 9.422124], [4.609928, 4.035963, 8.504955], [6.875975, -0.361771, 9.016626], [4.375322, 6.921755, 7.712621], [6.914252, 2.372878, 8.129088], [4.550319, -0.811719, 7.44096], [6.949487, 5.324586, 7.328606], [4.680757, 1.873305, 6.422135], [6.487522, 8.159215, 6.732426], [4.829052, 4.813, 5.798351], [7.250293, 0.349703, 6.07019], [3.560671, 8.339464, 5.144956], [6.803632, 3.039317, 5.38617]]}, "relaxed_by_dft_angstrom": {"symbols": ["Ti", "Ti", "Ti", "Ti", "Ti", "Ti", "Ti", "Ti", "Ti", "Ti", "Ti", "Ti", "Ti", "Ti", "Ti", "Ti", "Ti", "Ti", "Ti", "Ti", "Ti", "Ti", "Ti", "Ti", "Ti", "Ti", "Ti", "Ti", "Ti", "Ti", "Ti", "Ti", "Ti", "Ti", "Ti", "Ti", "Ti", "Ti", "Ti", "Ti", "Ti", "Ti", "Ti", "Ti", "Ti", "Ti", "Ti", "Ti", "Ti", "Ti", "Ti", "Ti", "Ti", "Ti", "Ti", "Ti", "Ti", "Ti", "Ti", "Ti", "Ti", "Ti", "Ti", "Ti", "Ti", "Ti", "Ti", "Ti", "Ti", "Ti", "Ti", "Ti", "Ti", "Ti", "Ti", "Ti", "Ti", "Ti", "Ti", "Ti", "Ti", "Ti", "Ti", "Ti", "Ti", "Ti", "Ti", "Ti", "Ti", "Ti", "Ti", "Ti", "Ti", "Ti", "Ti", "Ti", "Ti", "Ti", "Ti", "Ti", "Ti", "Ti", "Ti", "Ti", "Ti", "Ti", "Ti", "Ti", "Ti", "Ti", "Ti", "Ti"], "cell": [[9.2738, 0.0, 0.0], [0.0, 10.582654, 0.0], [2.086605, -4.938572, 19.524311]], "positions": [[8.266245, -0.003844, 15.125327], [10.488684, 6.119645, 14.911225], [7.601742, 2.863128, 15.837667], [10.343627, -1.551484, 15.533203], [7.991599, 5.681297, 16.443662], [10.244124, 1.194685, 16.413109], [7.950306, -2.040427, 17.19225], [10.093816, 4.073308, 16.882448], [7.910004, 0.767075, 17.980974], [10.285554, -3.683872, 17.661337], [7.833141, 3.657098, 18.557568], [10.222191, -0.878294, 18.394464], [7.947344, -4.088056, 19.29952], [10.214422, 2.043683, 19.083473], [1.176639, 3.663147, 0.464029], [3.443718, 9.794886, 0.247982], [1.16887, 6.585124, 1.153038], [3.55792, 2.049732, 0.989935], [1.105507, 9.390702, 1.886165], [3.481057, 4.939755, 1.566528], [1.297245, 1.633522, 2.665054], [3.440755, 7.747257, 2.355253], [1.146937, 4.512145, 3.134393], [3.399462, 0.025533, 3.103841], [1.047434, 7.258314, 4.0143], [3.789319, 2.843702, 3.709835], [0.902377, -0.412815, 4.636277], [3.124816, 5.710673, 4.422176], [9.23041, 2.62554, 14.116963], [3.206888, -2.692462, 14.452464], [8.82481, 5.311663, 13.444288], [1.936064, 0.812288, 13.72427], [9.512648, -2.419723, 12.813399], [2.11737, 3.764682, 13.100728], [9.10428, 0.410212, 12.159538], [2.169004, 6.491472, 12.125931], [9.143169, 3.333716, 11.389454], [2.366476, -1.235673, 11.780823], [9.128286, 6.096689, 10.534258], [2.159727, 1.670412, 11.020416], [9.245279, -1.649528, 10.119512], [2.241889, 4.450624, 10.15898], [9.149172, 1.256206, 9.388523], [2.145783, 7.356358, 9.427991], [9.231334, 4.036418, 8.527087], [2.262776, -0.389859, 9.013244], [9.024585, 6.942502, 7.76668], [2.247892, 2.373114, 8.158049], [9.222057, -0.784643, 7.421572], [2.286781, 5.296618, 7.387965], [9.273691, 1.942148, 6.446775], [1.878413, 8.126553, 6.734103], [9.454997, 4.894541, 5.823233], [2.566251, 0.395167, 6.103214], [8.184173, 8.399292, 5.095038], [2.160651, 3.08129, 5.43054], [3.629345, -0.003844, 15.125327], [5.851784, 6.119645, 14.911225], [2.964842, 2.863128, 15.837667], [5.706727, -1.551484, 15.533203], [3.354699, 5.681297, 16.443662], [5.607224, 1.194685, 16.413109], [3.313406, -2.040427, 17.19225], [5.456916, 4.073308, 16.882448], [3.273104, 0.767075, 17.980974], [5.648654, -3.683872, 17.661337], [3.196241, 3.657098, 18.557568], [5.585291, -0.878294, 18.394464], [3.310444, -4.088056, 19.29952], [5.577522, 2.043683, 19.083473], [5.813539, 3.663147, 0.464029], [8.080618, 9.794886, 0.247982], [5.80577, 6.585124, 1.153038], [8.19482, 2.049732, 0.989935], [5.742407, 9.390702, 1.886165], [8.117957, 4.939755, 1.566528], [5.934145, 1.633522, 2.665054], [8.077655, 7.747257, 2.355253], [5.783837, 4.512145, 3.134393], [8.036362, 0.025533, 3.103841], [5.684334, 7.258314, 4.0143], [8.426219, 2.843702, 3.709835], [5.539277, -0.412815, 4.636277], [7.761716, 5.710673, 4.422176], [4.59351, 2.62554, 14.116963], [7.843788, -2.692462, 14.452464], [4.18791, 5.311663, 13.444288], [6.572964, 0.812288, 13.72427], [4.875748, -2.419723, 12.813399], [6.75427, 3.764682, 13.100728], [4.46738, 0.410212, 12.159538], [6.805904, 6.491472, 12.125931], [4.506269, 3.333716, 11.389454], [7.003376, -1.235673, 11.780823], [4.491386, 6.096689, 10.534258], [6.796627, 1.670412, 11.020416], [4.608379, -1.649528, 10.119512], [6.878789, 4.450624, 10.15898], [4.512272, 1.256206, 9.388523], [6.782683, 7.356358, 9.427991], [4.594434, 4.036418, 8.527087], [6.899676, -0.389859, 9.013244], [4.387685, 6.942502, 7.76668], [6.884792, 2.373114, 8.158049], [4.585157, -0.784643, 7.421572], [6.923681, 5.296618, 7.387965], [4.636791, 1.942148, 6.446775], [6.515313, 8.126553, 6.734103], [4.818097, 4.894541, 5.823233], [7.203151, 0.395167, 6.103214], [3.547273, 8.399292, 5.095038], [6.797551, 3.08129, 5.43054]]}}, {"cell": "Σ13(31-40) tilt boundary with one Sb", "site": "in place of one Ti, 0.0 Å from site 17, 12 neighbours at 2.77–3.00 Å and the next at 4.13", "energy_from_the_grain_eV": -0.051, "k_mesh": [4, 3, 2], "energy_eV": -284475.0623508992, "stress_GPa": [[-3.3932, -0.0084, -0.2858], [-0.0084, -0.4464, -0.0578], [-0.2858, -0.0578, -1.1012]], "total_site_moment_bohr_magnetons": 0.0, "start_made_by": "relaxation in the learned potential PET-MAD", "start_angstrom": {"symbols": ["Ti", "Ti", "Ti", "Ti", "Sb", "Ti", "Ti", "Ti", "Ti", "Ti", "Ti", "Ti", "Ti", "Ti", "Ti", "Ti", "Ti", "Ti", "Ti", "Ti", "Ti", "Ti", "Ti", "Ti", "Ti", "Ti", "Ti", "Ti", "Ti", "Ti", "Ti", "Ti", "Ti", "Ti", "Ti", "Ti", "Ti", "Ti", "Ti", "Ti", "Ti", "Ti", "Ti", "Ti", "Ti", "Ti", "Ti", "Ti", "Ti", "Ti", "Ti", "Ti", "Ti", "Ti", "Ti", "Ti", "Ti", "Ti", "Ti", "Ti", "Ti", "Ti", "Ti", "Ti", "Ti", "Ti", "Ti", "Ti", "Ti", "Ti", "Ti", "Ti", "Ti", "Ti", "Ti", "Ti", "Ti", "Ti", "Ti", "Ti", "Ti", "Ti", "Ti", "Ti", "Ti", "Ti", "Ti", "Ti", "Ti", "Ti", "Ti", "Ti", "Ti", "Ti", "Ti", "Ti", "Ti", "Ti", "Ti", "Ti", "Ti", "Ti", "Ti", "Ti", "Ti", "Ti", "Ti", "Ti", "Ti", "Ti", "Ti", "Ti"], "cell": [[9.2738, 0.0, 0.0], [0.0, 10.582654, 0.0], [2.086605, -4.938572, 19.524311]], "positions": [[8.257176, 0.018236, 15.138163], [10.471555, 6.153859, 14.953845], [7.679518, 2.941681, 15.770926], [10.364395, -1.481777, 15.50758], [7.976421, 5.779453, 16.513805], [10.242725, 1.264272, 16.399977], [7.949136, -1.973251, 17.181879], [10.193821, 4.110582, 17.012759], [7.922737, 0.82397, 17.975104], [10.323797, -3.641237, 17.724297], [7.880304, 3.677487, 18.598839], [10.227568, -0.837879, 18.374152], [7.972177, -4.109253, 19.334005], [10.243187, 2.070365, 19.101305], [1.18574, 3.661208, 0.436968], [3.457954, 9.814559, 0.301373], [1.187217, 6.578799, 1.161457], [3.570418, 2.06409, 0.991122], [1.135612, 9.362249, 1.935645], [3.495522, 4.944699, 1.559703], [1.29894, 1.614846, 2.660094], [3.458129, 7.737012, 2.374278], [1.158581, 4.492281, 3.124014], [3.412538, 0.029076, 3.128477], [1.056036, 7.231945, 4.032873], [3.801395, 2.841669, 3.713413], [0.911011, -0.425227, 4.655401], [3.136873, 5.694782, 4.420323], [9.192137, 2.529309, 14.012495], [3.192907, -2.673278, 14.446842], [8.717915, 5.275245, 13.533691], [1.955573, 0.823023, 13.700443], [9.495997, -2.460871, 12.838503], [2.075558, 3.789451, 13.116054], [9.101041, 0.352506, 12.161427], [2.140164, 6.47223, 12.136267], [9.13791, 3.337506, 11.360255], [2.347974, -1.246369, 11.776047], [9.107261, 6.071707, 10.562702], [2.141116, 1.660418, 11.023561], [9.236837, -1.680793, 10.124596], [2.235556, 4.45262, 10.148263], [9.14631, 1.231211, 9.378918], [2.132957, 7.334289, 9.433493], [9.224711, 4.026608, 8.529815], [2.257832, -0.406042, 9.018885], [9.023744, 6.915925, 7.775341], [2.241295, 2.364151, 8.161465], [9.225215, -0.811097, 7.428435], [2.287183, 5.279404, 7.37488], [9.275417, 1.92225, 6.448977], [1.880797, 8.110432, 6.745402], [9.45592, 4.868813, 5.825387], [2.565513, 0.380253, 6.122647], [8.188839, 8.381911, 5.105481], [2.163511, 3.059747, 5.423054], [3.625563, 0.040697, 15.136925], [5.784407, 6.243512, 14.899748], [3.003541, 2.905262, 15.830266], [5.688697, -1.463315, 15.524732], [3.350872, 5.705387, 16.471727], [5.6276, 1.296613, 16.415404], [3.30981, -2.026106, 17.185046], [5.511523, 4.141083, 16.889001], [3.286473, 0.794544, 17.96888], [5.612187, -3.624593, 17.707723], [3.259058, 3.658546, 18.572293], [5.592423, -0.825083, 18.376959], [3.325268, -4.083505, 19.325046], [5.604712, 2.079814, 19.099327], [5.824641, 3.657094, 0.426348], [8.146131, 9.787579, 0.32353], [5.823505, 6.583192, 1.154933], [8.201127, 2.064783, 0.999442], [5.762825, 9.38259, 1.892621], [8.128497, 4.937351, 1.56534], [5.936136, 1.625811, 2.65816], [8.088093, 7.73282, 2.384615], [5.792142, 4.499416, 3.123664], [8.046593, 0.025383, 3.131151], [5.692374, 7.242541, 4.031277], [8.442748, 2.838108, 3.71899], [5.547581, -0.426903, 4.644737], [7.770471, 5.694856, 4.424395], [4.596702, 2.647954, 14.11801], [7.801636, -2.650424, 14.455716], [4.136307, 5.315162, 13.456305], [6.579193, 0.824031, 13.713468], [4.859594, -2.40819, 12.816804], [6.722293, 3.741258, 12.994586], [4.463481, 0.412644, 12.151567], [6.788858, 6.496369, 12.150609], [4.471292, 3.320847, 11.381004], [6.986614, -1.240478, 11.774254], [4.479272, 6.088611, 10.547102], [6.797245, 1.664918, 11.010651], [4.59965, -1.662064, 10.116284], [6.861752, 4.439228, 10.144301], [4.505775, 1.243649, 9.386991], [6.772635, 7.340792, 9.429654], [4.585064, 4.0237, 8.524114], [6.897063, -0.40459, 9.011158], [4.386081, 6.921042, 7.772769], [6.881889, 2.363667, 8.150946], [4.588139, -0.802594, 7.425108], [6.921057, 5.282168, 7.377987], [4.636952, 1.925652, 6.447559], [6.516998, 8.112752, 6.743743], [4.822568, 4.875227, 5.82017], [7.202386, 0.378741, 6.118232], [3.544977, 8.38656, 5.099504], [6.800364, 3.061324, 5.421259]]}, "relaxed_by_dft_angstrom": {"symbols": ["Ti", "Ti", "Ti", "Ti", "Sb", "Ti", "Ti", "Ti", "Ti", "Ti", "Ti", "Ti", "Ti", "Ti", "Ti", "Ti", "Ti", "Ti", "Ti", "Ti", "Ti", "Ti", "Ti", "Ti", "Ti", "Ti", "Ti", "Ti", "Ti", "Ti", "Ti", "Ti", "Ti", "Ti", "Ti", "Ti", "Ti", "Ti", "Ti", "Ti", "Ti", "Ti", "Ti", "Ti", "Ti", "Ti", "Ti", "Ti", "Ti", "Ti", "Ti", "Ti", "Ti", "Ti", "Ti", "Ti", "Ti", "Ti", "Ti", "Ti", "Ti", "Ti", "Ti", "Ti", "Ti", "Ti", "Ti", "Ti", "Ti", "Ti", "Ti", "Ti", "Ti", "Ti", "Ti", "Ti", "Ti", "Ti", "Ti", "Ti", "Ti", "Ti", "Ti", "Ti", "Ti", "Ti", "Ti", "Ti", "Ti", "Ti", "Ti", "Ti", "Ti", "Ti", "Ti", "Ti", "Ti", "Ti", "Ti", "Ti", "Ti", "Ti", "Ti", "Ti", "Ti", "Ti", "Ti", "Ti", "Ti", "Ti", "Ti", "Ti"], "cell": [[9.2738, 0.0, 0.0], [0.0, 10.582654, 0.0], [2.086605, -4.938572, 19.524311]], "positions": [[8.262644, 0.025305, 15.150657], [10.502309, 6.121113, 14.913019], [7.666285, 2.871464, 15.789777], [10.38127, -1.493122, 15.504188], [8.000005, 5.728977, 16.451957], [10.26513, 1.23616, 16.406495], [7.941122, -2.009554, 17.182623], [10.183726, 4.08741, 16.960855], [7.923593, 0.80479, 17.978714], [10.343529, -3.682694, 17.705269], [7.879146, 3.672941, 18.601333], [10.233478, -0.870439, 18.364776], [7.980908, -4.112694, 19.333222], [10.250179, 2.050674, 19.100644], [1.189875, 3.656213, 0.445887], [3.456518, 9.798591, 0.318203], [1.19434, 6.587192, 1.166953], [3.579576, 2.062105, 0.99373], [1.129512, 9.370333, 1.942367], [3.49768, 4.94515, 1.557151], [1.305971, 1.622251, 2.656079], [3.459801, 7.740806, 2.384455], [1.158133, 4.501564, 3.125662], [3.412308, 0.034907, 3.134791], [1.0562, 7.236947, 4.043255], [3.799692, 2.843103, 3.705803], [0.910764, -0.413738, 4.657976], [3.132207, 5.69646, 4.422696], [9.215262, 2.577196, 14.078889], [3.183064, -2.663614, 14.428926], [8.669754, 5.306692, 13.554017], [1.948772, 0.831116, 13.702631], [9.488303, -2.451868, 12.830611], [2.088811, 3.781434, 13.103785], [9.088677, 0.371683, 12.165275], [2.147444, 6.475993, 12.12205], [9.148305, 3.328094, 11.373829], [2.33322, -1.237574, 11.761442], [9.101358, 6.068207, 10.566625], [2.137826, 1.657822, 11.016382], [9.220865, -1.673291, 10.124954], [2.236578, 4.450232, 10.136302], [9.140361, 1.23496, 9.384192], [2.127237, 7.33916, 9.436158], [9.220029, 4.028936, 8.530697], [2.248089, -0.404272, 9.009165], [9.025479, 6.919125, 7.779556], [2.237977, 2.368817, 8.155562], [9.21166, -0.801329, 7.425131], [2.285103, 5.286087, 7.374693], [9.274819, 1.930043, 6.446655], [1.885998, 8.117135, 6.754551], [9.450061, 4.872896, 5.826762], [2.564945, 0.384891, 6.118553], [8.186162, 8.386084, 5.100457], [2.160738, 3.06406, 5.42108], [3.622868, 0.051137, 15.149543], [5.768979, 6.305351, 14.918111], [2.993546, 2.895314, 15.849947], [5.702361, -1.440628, 15.519554], [3.364365, 5.694248, 16.451186], [5.620074, 1.296384, 16.414732], [3.31807, -2.051474, 17.180794], [5.498528, 4.141751, 16.903771], [3.289575, 0.778943, 17.986606], [5.633398, -3.645249, 17.698715], [3.245398, 3.66165, 18.577703], [5.589519, -0.831786, 18.378332], [3.337964, -4.092897, 19.318442], [5.604877, 2.075793, 19.102197], [5.825864, 3.661789, 0.439585], [8.138192, 9.782759, 0.3337], [5.826762, 6.581236, 1.162408], [8.217823, 2.053616, 0.995465], [5.761185, 9.377647, 1.926549], [8.138403, 4.934552, 1.552527], [5.946748, 1.63295, 2.666077], [8.095022, 7.730331, 2.384027], [5.796289, 4.504032, 3.11982], [8.050264, 0.030646, 3.13875], [5.692101, 7.242257, 4.040467], [8.443092, 2.841015, 3.710468], [5.544433, -0.41555, 4.650812], [7.769503, 5.695826, 4.42091], [4.598509, 2.644302, 14.116536], [7.800329, -2.626165, 14.446178], [4.154424, 5.324977, 13.437895], [6.571059, 0.836417, 13.710359], [4.846069, -2.397772, 12.816538], [6.745096, 3.751455, 13.003677], [4.450263, 0.41124, 12.147657], [6.779663, 6.506785, 12.144135], [4.477086, 3.318636, 11.387616], [6.977799, -1.237117, 11.778998], [4.475328, 6.086651, 10.536437], [6.791481, 1.671516, 11.003847], [4.586097, -1.663584, 10.114751], [6.859618, 4.436445, 10.150598], [4.496371, 1.247819, 9.385605], [6.775901, 7.341852, 9.433776], [4.58801, 4.024465, 8.516771], [6.885861, -0.402083, 9.0155], [4.387004, 6.926937, 7.776018], [6.880297, 2.360329, 8.14892], [4.580664, -0.792544, 7.420275], [6.918795, 5.289669, 7.377607], [4.636071, 1.934115, 6.440381], [6.523903, 8.11854, 6.752979], [4.81724, 4.882106, 5.818824], [7.202583, 0.383276, 6.113727], [3.546662, 8.387491, 5.101623], [6.798323, 3.066155, 5.421343]]}}, {"cell": "Σ13(31-40) tilt boundary with one Sb", "site": "in place of one Ti, 0.1 Å from site 10, 12 neighbours at 2.76–3.16 Å and the next at 4.07", "energy_from_the_grain_eV": 0.02, "k_mesh": [4, 3, 2], "energy_eV": -284474.9935620846, "stress_GPa": [[-3.4695, -0.1878, -0.2315], [-0.1878, -0.7282, -0.182], [-0.2315, -0.182, -0.8193]], "total_site_moment_bohr_magnetons": 0.0, "start_made_by": "relaxation in the learned potential PET-MAD", "start_angstrom": {"symbols": ["Ti", "Ti", "Ti", "Ti", "Ti", "Ti", "Ti", "Ti", "Ti", "Ti", "Ti", "Ti", "Ti", "Ti", "Ti", "Ti", "Ti", "Ti", "Ti", "Ti", "Ti", "Ti", "Sb", "Ti", "Ti", "Ti", "Ti", "Ti", "Ti", "Ti", "Ti", "Ti", "Ti", "Ti", "Ti", "Ti", "Ti", "Ti", "Ti", "Ti", "Ti", "Ti", "Ti", "Ti", "Ti", "Ti", "Ti", "Ti", "Ti", "Ti", "Ti", "Ti", "Ti", "Ti", "Ti", "Ti", "Ti", "Ti", "Ti", "Ti", "Ti", "Ti", "Ti", "Ti", "Ti", "Ti", "Ti", "Ti", "Ti", "Ti", "Ti", "Ti", "Ti", "Ti", "Ti", "Ti", "Ti", "Ti", "Ti", "Ti", "Ti", "Ti", "Ti", "Ti", "Ti", "Ti", "Ti", "Ti", "Ti", "Ti", "Ti", "Ti", "Ti", "Ti", "Ti", "Ti", "Ti", "Ti", "Ti", "Ti", "Ti", "Ti", "Ti", "Ti", "Ti", "Ti", "Ti", "Ti", "Ti", "Ti", "Ti", "Ti"], "cell": [[9.2738, 0.0, 0.0], [0.0, 10.582654, 0.0], [2.086605, -4.938572, 19.524311]], "positions": [[8.276209, -0.014077, 15.131949], [10.491181, 6.096905, 14.902752], [7.59713, 2.840187, 15.837875], [10.341953, -1.564217, 15.546342], [7.988183, 5.660519, 16.432418], [10.254145, 1.170103, 16.437441], [7.941191, -2.050966, 17.210944], [10.093213, 4.050556, 16.886356], [7.905678, 0.746601, 17.999627], [10.28849, -3.69411, 17.633396], [7.830368, 3.614568, 18.564997], [10.215057, -0.906934, 18.424712], [7.939234, -4.121202, 19.23301], [10.2182, 2.004528, 19.104877], [1.161432, 3.604212, 0.499287], [3.432977, 9.780684, 0.221679], [1.173164, 6.61345, 1.203022], [3.576733, 1.988206, 0.949404], [1.108872, 9.392935, 1.891782], [3.497086, 4.945901, 1.595953], [1.270031, 1.649228, 2.625487], [3.496635, 7.820601, 2.358552], [1.132376, 4.536465, 3.201504], [3.376343, 0.06702, 3.107872], [1.090748, 7.322548, 3.993112], [3.78584, 2.864815, 3.684258], [0.893198, -0.367176, 4.632205], [3.223702, 5.83889, 4.448102], [9.231021, 2.615051, 14.126306], [3.213526, -2.709957, 14.474765], [8.826834, 5.303962, 13.439853], [1.932856, 0.795304, 13.741405], [9.514231, -2.42007, 12.81879], [2.118678, 3.748829, 13.108715], [9.105746, 0.410314, 12.166475], [2.178644, 6.487697, 12.130792], [9.147511, 3.33439, 11.39335], [2.370555, -1.23988, 11.786935], [9.133681, 6.107782, 10.54106], [2.163696, 1.666456, 11.035627], [9.251167, -1.639733, 10.126202], [2.249706, 4.454268, 10.169972], [9.155484, 1.267797, 9.398905], [2.155468, 7.36695, 9.427506], [9.241118, 4.051052, 8.531737], [2.27014, -0.385991, 9.01555], [9.040628, 6.956747, 7.774237], [2.253125, 2.389231, 8.164962], [9.228625, -0.765437, 7.424758], [2.302177, 5.31678, 7.390363], [9.270654, 1.961388, 6.458144], [1.880141, 8.146231, 6.719263], [9.442723, 4.896826, 5.864982], [2.559463, 0.443953, 6.111069], [8.225521, 8.407169, 5.113545], [2.174927, 3.125266, 5.471824], [3.631683, -0.011652, 15.138994], [5.846223, 6.107007, 14.902913], [2.96695, 2.837747, 15.844804], [5.708439, -1.549195, 15.546815], [3.348017, 5.654166, 16.448365], [5.587673, 1.186949, 16.44335], [3.307229, -2.038899, 17.218186], [5.464032, 4.064149, 16.88634], [3.26844, 0.731137, 18.048526], [5.633863, -3.688418, 17.631894], [3.201454, 3.603314, 18.562847], [5.573442, -0.894347, 18.428584], [3.304732, -4.100482, 19.299739], [5.573736, 2.015258, 19.109415], [5.798623, 3.666839, 0.487666], [8.083595, 9.760349, 0.20666], [5.807408, 6.582795, 1.168785], [8.131865, 1.961033, 0.954235], [5.736706, 9.457526, 1.850023], [8.087363, 4.912509, 1.579563], [5.914323, 1.65111, 2.67157], [8.055162, 7.792292, 2.341839], [5.781364, 4.54806, 3.160518], [8.017825, -0.003009, 3.083434], [5.721249, 7.320911, 4.034308], [8.353603, 2.758592, 3.68314], [5.534767, -0.370786, 4.616983], [7.787485, 5.744256, 4.411712], [4.594572, 2.617327, 14.124586], [7.845556, -2.703557, 14.467416], [4.187217, 5.305569, 13.442941], [6.571261, 0.801411, 13.742808], [4.873959, -2.418032, 12.819343], [6.754714, 3.753051, 13.107441], [4.46978, 0.413801, 12.1687], [6.805484, 6.487711, 12.13054], [4.510387, 3.343473, 11.386762], [7.006279, -1.238999, 11.791194], [4.497113, 6.107429, 10.521863], [6.799337, 1.669906, 11.032463], [4.61539, -1.635231, 10.122964], [6.885753, 4.454431, 10.170728], [4.515885, 1.26938, 9.397405], [6.78923, 7.367426, 9.431047], [4.604261, 4.055648, 8.527011], [6.90968, -0.375556, 9.02109], [4.390168, 6.982113, 7.741902], [6.884836, 2.382667, 8.165594], [4.606165, -0.744787, 7.427713], [6.947087, 5.326683, 7.39169], [4.628103, 1.968779, 6.433862], [6.535225, 8.161065, 6.740944], [4.831024, 4.907215, 5.838382], [7.211371, 0.424864, 6.086214], [3.563974, 8.481863, 5.092764], [6.810028, 3.13701, 5.464653]]}, "relaxed_by_dft_angstrom": {"symbols": ["Ti", "Ti", "Ti", "Ti", "Ti", "Ti", "Ti", "Ti", "Ti", "Ti", "Ti", "Ti", "Ti", "Ti", "Ti", "Ti", "Ti", "Ti", "Ti", "Ti", "Ti", "Ti", "Sb", "Ti", "Ti", "Ti", "Ti", "Ti", "Ti", "Ti", "Ti", "Ti", "Ti", "Ti", "Ti", "Ti", "Ti", "Ti", "Ti", "Ti", "Ti", "Ti", "Ti", "Ti", "Ti", "Ti", "Ti", "Ti", "Ti", "Ti", "Ti", "Ti", "Ti", "Ti", "Ti", "Ti", "Ti", "Ti", "Ti", "Ti", "Ti", "Ti", "Ti", "Ti", "Ti", "Ti", "Ti", "Ti", "Ti", "Ti", "Ti", "Ti", "Ti", "Ti", "Ti", "Ti", "Ti", "Ti", "Ti", "Ti", "Ti", "Ti", "Ti", "Ti", "Ti", "Ti", "Ti", "Ti", "Ti", "Ti", "Ti", "Ti", "Ti", "Ti", "Ti", "Ti", "Ti", "Ti", "Ti", "Ti", "Ti", "Ti", "Ti", "Ti", "Ti", "Ti", "Ti", "Ti", "Ti", "Ti", "Ti", "Ti"], "cell": [[9.2738, 0.0, 0.0], [0.0, 10.582654, 0.0], [2.086605, -4.938572, 19.524311]], "positions": [[8.274887, -0.01503, 15.12671], [10.493018, 6.098609, 14.902121], [7.594444, 2.838474, 15.843266], [10.33815, -1.567724, 15.536201], [7.986007, 5.658278, 16.426163], [10.253136, 1.166007, 16.439121], [7.937232, -2.046424, 17.201143], [10.089676, 4.047532, 16.878079], [7.901282, 0.752083, 17.99306], [10.278684, -3.7038, 17.631499], [7.826832, 3.636909, 18.556924], [10.208506, -0.913681, 18.408765], [7.931675, -4.112929, 19.256116], [10.206932, 2.016812, 19.104668], [1.158851, 3.599739, 0.494489], [3.432402, 9.7921, 0.223058], [1.159661, 6.619357, 1.214212], [3.556392, 2.005783, 0.939266], [1.101019, 9.408447, 1.888253], [3.496099, 4.972191, 1.588], [1.281187, 1.627045, 2.646264], [3.482699, 7.804554, 2.357236], [1.131347, 4.518114, 3.192777], [3.389188, 0.052409, 3.09488], [1.092088, 7.317552, 4.011341], [3.774166, 2.861812, 3.703096], [0.900399, -0.372544, 4.632201], [3.222238, 5.828367, 4.454927], [9.228513, 2.613553, 14.129148], [3.215309, -2.707894, 14.474649], [8.82907, 5.305266, 13.442257], [1.932401, 0.801193, 13.742911], [9.509842, -2.420575, 12.81422], [2.11985, 3.753348, 13.118509], [9.110721, 0.41306, 12.16577], [2.179589, 6.488056, 12.135701], [9.150886, 3.33928, 11.401666], [2.371088, -1.234057, 11.785367], [9.139321, 6.110339, 10.539633], [2.171134, 1.674958, 11.032999], [9.252107, -1.642005, 10.122779], [2.252277, 4.457241, 10.174086], [9.160695, 1.272205, 9.401806], [2.167079, 7.370439, 9.434557], [9.242762, 4.047444, 8.542457], [2.274872, -0.381448, 9.014299], [9.046066, 6.955693, 7.784593], [2.265069, 2.386455, 8.164526], [9.242248, -0.765628, 7.422154], [2.29832, 5.315132, 7.409134], [9.270908, 1.951865, 6.485972], [1.891272, 8.153841, 6.721759], [9.452246, 4.896607, 5.853339], [2.570058, 0.440841, 6.099851], [8.227591, 8.410132, 5.108491], [2.170933, 3.135588, 5.452205], [3.62718, -0.016581, 15.144082], [5.850013, 6.106379, 14.903374], [2.965525, 2.837046, 15.854641], [5.705955, -1.553886, 15.533101], [3.346405, 5.655239, 16.443655], [5.585215, 1.179518, 16.441945], [3.308655, -2.041618, 17.202551], [5.457105, 4.057985, 16.881617], [3.263183, 0.737231, 18.052412], [5.64034, -3.696506, 17.635505], [3.188553, 3.630009, 18.555312], [5.572587, -0.889303, 18.417602], [3.294728, -4.111199, 19.278812], [5.569234, 2.039382, 19.106984], [5.785316, 3.665128, 0.474464], [8.069986, 9.770059, 0.220987], [5.800063, 6.582955, 1.159231], [8.133636, 1.981376, 0.958945], [5.731489, 9.433258, 1.855705], [8.059216, 4.904671, 1.563419], [5.904335, 1.649846, 2.658011], [8.053166, 7.787835, 2.338674], [5.773428, 4.536642, 3.137944], [8.010596, -0.006622, 3.075295], [5.726026, 7.298181, 4.036302], [8.351205, 2.746145, 3.684273], [5.544596, -0.372838, 4.624089], [7.797065, 5.738572, 4.419459], [4.592583, 2.613265, 14.128173], [7.846281, -2.703191, 14.464048], [4.190622, 5.305438, 13.445799], [6.571816, 0.804257, 13.743976], [4.869229, -2.419459, 12.812036], [6.755214, 3.758051, 13.117694], [4.473259, 0.415692, 12.173383], [6.808694, 6.490046, 12.132554], [4.513196, 3.34622, 11.396228], [7.00841, -1.233304, 11.789989], [4.501761, 6.110262, 10.528605], [6.803413, 1.676181, 11.034112], [4.62059, -1.628404, 10.122254], [6.892164, 4.459714, 10.17386], [4.522085, 1.268235, 9.399443], [6.791062, 7.370251, 9.431576], [4.604974, 4.061079, 8.539597], [6.919024, -0.371744, 9.016041], [4.396289, 6.979632, 7.737446], [6.883126, 2.388303, 8.170412], [4.612865, -0.746772, 7.436379], [6.942661, 5.314681, 7.407771], [4.643442, 1.96891, 6.436491], [6.544477, 8.148781, 6.741018], [4.828435, 4.914152, 5.845468], [7.218015, 0.420263, 6.086493], [3.582596, 8.480485, 5.106384], [6.817001, 3.113591, 5.442942]]}}, {"cell": "Σ13(31-40) tilt boundary with one Sb", "site": "in place of one Ti, 0.1 Å from site 16, 12 neighbours at 2.76–3.01 Å and the next at 4.06", "energy_from_the_grain_eV": 0.065, "k_mesh": [4, 3, 2], "energy_eV": -284474.9438557782, "stress_GPa": [[-3.3128, -0.1563, -0.2454], [-0.1563, -0.4658, 0.0064], [-0.2454, 0.0064, -1.1862]], "total_site_moment_bohr_magnetons": 0.0, "start_made_by": "relaxation in the learned potential PET-MAD", "start_angstrom": {"symbols": ["Ti", "Ti", "Ti", "Ti", "Ti", "Ti", "Ti", "Ti", "Ti", "Ti", "Ti", "Ti", "Ti", "Ti", "Ti", "Ti", "Ti", "Ti", "Ti", "Ti", "Ti", "Ti", "Ti", "Ti", "Ti", "Ti", "Ti", "Ti", "Ti", "Ti", "Ti", "Ti", "Ti", "Ti", "Sb", "Ti", "Ti", "Ti", "Ti", "Ti", "Ti", "Ti", "Ti", "Ti", "Ti", "Ti", "Ti", "Ti", "Ti", "Ti", "Ti", "Ti", "Ti", "Ti", "Ti", "Ti", "Ti", "Ti", "Ti", "Ti", "Ti", "Ti", "Ti", "Ti", "Ti", "Ti", "Ti", "Ti", "Ti", "Ti", "Ti", "Ti", "Ti", "Ti", "Ti", "Ti", "Ti", "Ti", "Ti", "Ti", "Ti", "Ti", "Ti", "Ti", "Ti", "Ti", "Ti", "Ti", "Ti", "Ti", "Ti", "Ti", "Ti", "Ti", "Ti", "Ti", "Ti", "Ti", "Ti", "Ti", "Ti", "Ti", "Ti", "Ti", "Ti", "Ti", "Ti", "Ti", "Ti", "Ti", "Ti", "Ti"], "cell": [[9.2738, 0.0, 0.0], [0.0, 10.582654, 0.0], [2.086605, -4.938572, 19.524311]], "positions": [[8.381328, -0.024355, 15.060775], [10.482059, 6.12978, 14.92326], [7.620412, 2.833703, 15.819388], [10.37686, -1.573971, 15.654729], [7.998535, 5.647536, 16.453827], [10.26958, 1.208985, 16.41292], [7.951713, -2.042202, 17.22545], [10.109289, 4.074574, 16.900859], [7.932414, 0.745672, 17.958444], [10.288981, -3.680735, 17.682117], [7.844366, 3.631246, 18.560032], [10.233211, -0.883781, 18.427064], [7.953734, -4.106908, 19.321976], [10.227325, 2.031526, 19.094978], [1.184062, 3.658267, 0.479504], [3.454175, 9.777671, 0.248218], [1.176977, 6.564904, 1.152732], [3.561831, 2.040876, 0.997635], [1.109125, 9.375805, 1.887167], [3.484021, 4.927345, 1.593261], [1.300304, 1.627129, 2.675388], [3.442734, 7.730451, 2.353694], [1.142739, 4.502388, 3.151696], [3.401795, 0.013606, 3.091805], [1.04187, 7.243274, 4.014051], [3.788972, 2.831075, 3.725737], [0.892997, -0.422692, 4.630871], [3.119088, 5.699499, 4.441186], [9.288227, 2.678267, 14.138337], [3.183615, -2.656101, 14.436412], [8.83383, 5.327165, 13.434766], [2.020746, 0.946876, 13.750355], [9.45448, -2.346086, 12.88303], [2.138932, 3.84137, 13.103992], [9.113839, 0.518454, 12.160589], [2.150778, 6.588914, 12.12693], [9.14511, 3.375896, 11.399616], [2.315303, -1.152645, 11.772757], [9.120431, 6.14125, 10.549671], [2.192959, 1.705504, 10.987544], [9.23502, -1.603306, 10.1089], [2.230374, 4.490983, 10.184604], [9.138598, 1.211935, 9.373606], [2.126497, 7.382486, 9.422354], [9.216762, 4.027354, 8.575821], [2.279048, -0.387193, 8.935087], [9.007742, 6.944502, 7.776481], [2.231354, 2.38793, 8.166061], [9.221663, -0.80029, 7.422601], [2.272485, 5.290806, 7.406401], [9.271539, 1.92999, 6.471562], [1.865957, 8.112645, 6.719555], [9.444818, 4.878904, 5.850871], [2.566102, 0.390131, 6.076363], [8.178967, 8.393307, 5.087062], [2.154681, 3.080031, 5.438172], [3.693822, 0.001485, 15.124849], [5.844616, 6.126746, 14.937777], [2.986069, 2.88495, 15.839053], [5.739156, -1.534381, 15.535332], [3.36124, 5.700432, 16.45661], [5.64768, 1.177651, 16.414391], [3.344007, -2.046563, 17.210505], [5.473299, 4.068321, 16.897263], [3.287386, 0.766124, 17.970759], [5.665663, -3.692103, 17.675617], [3.206627, 3.650288, 18.56875], [5.589188, -0.874908, 18.417172], [3.319499, -4.097033, 19.309985], [5.591561, 2.026029, 19.084151], [5.817916, 3.657555, 0.476614], [8.087566, 9.782818, 0.255205], [5.812573, 6.561285, 1.150775], [8.198819, 2.040956, 1.008626], [5.746626, 9.368611, 1.88918], [8.121462, 4.929692, 1.595446], [5.936395, 1.626952, 2.678067], [8.081678, 7.730913, 2.358005], [5.781221, 4.500558, 3.150079], [8.036507, 0.013765, 3.099762], [5.680757, 7.242626, 4.007374], [8.426866, 2.830672, 3.729465], [5.529044, -0.422329, 4.630639], [7.755777, 5.701826, 4.44611], [4.614794, 2.644886, 14.134837], [7.867687, -2.755592, 14.522134], [4.193991, 5.352404, 13.442098], [6.587558, 0.828155, 13.707687], [4.846148, -2.387944, 12.822712], [6.73905, 3.806908, 13.121662], [4.476176, 0.426777, 12.152779], [6.808536, 6.539292, 12.146608], [4.505898, 3.332621, 11.402732], [6.932098, -1.214338, 11.685429], [4.484298, 6.111226, 10.555466], [6.770866, 1.681892, 10.971662], [4.571408, -1.643834, 10.115567], [6.870777, 4.47434, 10.191048], [4.506234, 1.251102, 9.379796], [6.771782, 7.379472, 9.429809], [4.580642, 4.028764, 8.562798], [6.849544, -0.413568, 8.909408], [4.371673, 6.934238, 7.77962], [6.87865, 2.383451, 8.163554], [4.564871, -0.812383, 7.386596], [6.912735, 5.285263, 7.412168], [4.631183, 1.929662, 6.469327], [6.496175, 8.101034, 6.708818], [4.810797, 4.880343, 5.845687], [7.204779, 0.392963, 6.08399], [3.53733, 8.387261, 5.079885], [6.78942, 3.077396, 5.437532]]}, "relaxed_by_dft_angstrom": {"symbols": ["Ti", "Ti", "Ti", "Ti", "Ti", "Ti", "Ti", "Ti", "Ti", "Ti", "Ti", "Ti", "Ti", "Ti", "Ti", "Ti", "Ti", "Ti", "Ti", "Ti", "Ti", "Ti", "Ti", "Ti", "Ti", "Ti", "Ti", "Ti", "Ti", "Ti", "Ti", "Ti", "Ti", "Ti", "Sb", "Ti", "Ti", "Ti", "Ti", "Ti", "Ti", "Ti", "Ti", "Ti", "Ti", "Ti", "Ti", "Ti", "Ti", "Ti", "Ti", "Ti", "Ti", "Ti", "Ti", "Ti", "Ti", "Ti", "Ti", "Ti", "Ti", "Ti", "Ti", "Ti", "Ti", "Ti", "Ti", "Ti", "Ti", "Ti", "Ti", "Ti", "Ti", "Ti", "Ti", "Ti", "Ti", "Ti", "Ti", "Ti", "Ti", "Ti", "Ti", "Ti", "Ti", "Ti", "Ti", "Ti", "Ti", "Ti", "Ti", "Ti", "Ti", "Ti", "Ti", "Ti", "Ti", "Ti", "Ti", "Ti", "Ti", "Ti", "Ti", "Ti", "Ti", "Ti", "Ti", "Ti", "Ti", "Ti", "Ti", "Ti"], "cell": [[9.2738, 0.0, 0.0], [0.0, 10.582654, 0.0], [2.086605, -4.938572, 19.524311]], "positions": [[8.465355, 0.009557, 15.009939], [10.487128, 6.141684, 14.932685], [7.611294, 2.841306, 15.811271], [10.346901, -1.577963, 15.645287], [8.004747, 5.662344, 16.442972], [10.289738, 1.210063, 16.414589], [7.941956, -2.055332, 17.21085], [10.110863, 4.068537, 16.882459], [7.941108, 0.732355, 17.942498], [10.290867, -3.686185, 17.691459], [7.85605, 3.635767, 18.54843], [10.237985, -0.896268, 18.411753], [7.95487, -4.109982, 19.311242], [10.22313, 2.027883, 19.092395], [1.185325, 3.639466, 0.486349], [3.457264, 9.772103, 0.258018], [1.184528, 6.572269, 1.158465], [3.572202, 2.040998, 1.005368], [1.111595, 9.373524, 1.895088], [3.491799, 4.924311, 1.583593], [1.304842, 1.625417, 2.682214], [3.452462, 7.727933, 2.355106], [1.150719, 4.506517, 3.147527], [3.408041, 0.005961, 3.091851], [1.042509, 7.247251, 4.022813], [3.793623, 2.829163, 3.733026], [0.893693, -0.414402, 4.639852], [3.119273, 5.702169, 4.435563], [9.279613, 2.703635, 14.146274], [3.202889, -2.683372, 14.464386], [8.829174, 5.346466, 13.423685], [2.047326, 1.033007, 13.71759], [9.453978, -2.400544, 12.866908], [2.123609, 3.881136, 13.126319], [9.083913, 0.468773, 12.197503], [2.159242, 6.597096, 12.126382], [9.169458, 3.353455, 11.395154], [2.313977, -1.147424, 11.770556], [9.119537, 6.126297, 10.54484], [2.178908, 1.697908, 10.98553], [9.212664, -1.640109, 10.082765], [2.236687, 4.501945, 10.17727], [9.128444, 1.21911, 9.375294], [2.124868, 7.380367, 9.414095], [9.225222, 4.041861, 8.55698], [2.26104, -0.374294, 8.948554], [9.008886, 6.936246, 7.760426], [2.228489, 2.388886, 8.172253], [9.201872, -0.786847, 7.409231], [2.27539, 5.296751, 7.395563], [9.271251, 1.94158, 6.457806], [1.86957, 8.123055, 6.727304], [9.443959, 4.881336, 5.838789], [2.569811, 0.398613, 6.075028], [8.17265, 8.398575, 5.084864], [2.159272, 3.085884, 5.443092], [3.656579, 0.000792, 15.162121], [5.847914, 6.139085, 14.934689], [3.001906, 2.880842, 15.850452], [5.735148, -1.54774, 15.54503], [3.368193, 5.679778, 16.465747], [5.622778, 1.174154, 16.437891], [3.342172, -2.054508, 17.206881], [5.490391, 4.075132, 16.902183], [3.290687, 0.751634, 18.011814], [5.662496, -3.701378, 17.683426], [3.214889, 3.641079, 18.56566], [5.590731, -0.884571, 18.426921], [3.326754, -4.099025, 19.318634], [5.601939, 2.028106, 19.085603], [5.826458, 3.653239, 0.465133], [8.094007, 9.778117, 0.249721], [5.818529, 6.559788, 1.144742], [8.199364, 2.031429, 1.010342], [5.757006, 9.367494, 1.883388], [8.132193, 4.927751, 1.579156], [5.935903, 1.623531, 2.677219], [8.086595, 7.72363, 2.356625], [5.789733, 4.501159, 3.135126], [8.039402, 0.011683, 3.105206], [5.681741, 7.247863, 4.010928], [8.424417, 2.831327, 3.722227], [5.523777, -0.413525, 4.638673], [7.750785, 5.703126, 4.439735], [4.625746, 2.644353, 14.138579], [7.85466, -2.708298, 14.463742], [4.196362, 5.360578, 13.439402], [6.541535, 0.76946, 13.770487], [4.851628, -2.384515, 12.819149], [6.722434, 3.825273, 13.100503], [4.462444, 0.418523, 12.154961], [6.794865, 6.540202, 12.13389], [4.488239, 3.329841, 11.410716], [6.928561, -1.214817, 11.698746], [4.483994, 6.108072, 10.545694], [6.745841, 1.693308, 11.029563], [4.559508, -1.654006, 10.114754], [6.871212, 4.447014, 10.1982], [4.510135, 1.263795, 9.385439], [6.757425, 7.356452, 9.419091], [4.585692, 4.033923, 8.552105], [6.834466, -0.409358, 8.931677], [4.372637, 6.935972, 7.770649], [6.88191, 2.378729, 8.168744], [4.552486, -0.80372, 7.395489], [6.911817, 5.283844, 7.410899], [4.634301, 1.93513, 6.484249], [6.505618, 8.112103, 6.71914], [4.814997, 4.88876, 5.8333], [7.200467, 0.40266, 6.082994], [3.537416, 8.391057, 5.082501], [6.788025, 3.084308, 5.4402]]}}, {"cell": "clean (10-11) twin boundary", "k_mesh": [4, 6, 1], "energy_eV": -210366.14538684112, "stress_GPa": [[1.9174, 0.0083, -0.1148], [0.0083, -0.379, 0.297], [-0.1148, 0.297, -0.4918]], "total_site_moment_bohr_magnetons": 0.0, "start_made_by": "relaxation in the learned potential PET-MAD", "start_angstrom": {"symbols": ["Ti", "Ti", "Ti", "Ti", "Ti", "Ti", "Ti", "Ti", "Ti", "Ti", "Ti", "Ti", "Ti", "Ti", "Ti", "Ti", "Ti", "Ti", "Ti", "Ti", "Ti", "Ti", "Ti", "Ti", "Ti", "Ti", "Ti", "Ti", "Ti", "Ti", "Ti", "Ti", "Ti", "Ti", "Ti", "Ti", "Ti", "Ti", "Ti", "Ti", "Ti", "Ti", "Ti", "Ti", "Ti", "Ti", "Ti", "Ti", "Ti", "Ti", "Ti", "Ti", "Ti", "Ti", "Ti", "Ti", "Ti", "Ti", "Ti", "Ti", "Ti", "Ti", "Ti", "Ti", "Ti", "Ti", "Ti", "Ti", "Ti", "Ti", "Ti", "Ti", "Ti", "Ti", "Ti", "Ti", "Ti", "Ti", "Ti", "Ti", "Ti", "Ti", "Ti", "Ti"], "cell": [[8.8053, -0.0, 0.0], [-1.46755, 5.287906, 0.0], [-0.073378, 0.969449, 31.313173]], "positions": [[3.486124, 5.436102, 23.640529], [3.490704, 1.723911, 25.576501], [2.013436, 4.234139, 25.853377], [0.542851, 2.951038, 27.968863], [3.483304, 5.728514, 27.950425], [2.016021, 4.259084, 30.094539], [0.551189, 1.717879, 30.318815], [3.560421, 4.540173, 1.024664], [2.095589, 1.998968, 1.24894], [0.628306, 0.529538, 3.393053], [3.568759, 3.307015, 3.374616], [2.098174, 2.023913, 5.490102], [3.556006, 4.534141, 5.766978], [0.625486, 0.82195, 7.702949], [2.029194, 2.969499, 23.308551], [0.556047, 1.35005, 21.420337], [3.504996, 4.187497, 21.060325], [2.030999, 2.549173, 19.199311], [2.048123, 5.394744, 18.825165], [3.50841, 3.748591, 16.974285], [2.059592, 1.309107, 16.595718], [2.052018, 4.948945, 14.74776], [0.6032, 2.509461, 14.369194], [2.063487, 0.863308, 12.518314], [2.080611, 3.708879, 12.144168], [0.606614, 2.070555, 10.283154], [3.555563, 4.908002, 9.923141], [2.082416, 3.288553, 8.034928], [6.421224, 5.436102, 23.640529], [6.425804, 1.723911, 25.576501], [4.948536, 4.234139, 25.853377], [3.477951, 2.951038, 27.968863], [6.418404, 5.728514, 27.950425], [4.951121, 4.259084, 30.094539], [3.486289, 1.717879, 30.318815], [6.495521, 4.540173, 1.024664], [5.030689, 1.998968, 1.24894], [3.563406, 0.529538, 3.393053], [6.503859, 3.307015, 3.374616], [5.033274, 2.023913, 5.490102], [6.491106, 4.534141, 5.766978], [3.560586, 0.82195, 7.702949], [4.964294, 2.969499, 23.308551], [3.491147, 1.35005, 21.420337], [6.440096, 4.187497, 21.060325], [4.966099, 2.549173, 19.199311], [4.983223, 5.394744, 18.825165], [6.44351, 3.748591, 16.974285], [4.994692, 1.309107, 16.595718], [4.987118, 4.948945, 14.74776], [3.5383, 2.509461, 14.369194], [4.998587, 0.863308, 12.518314], [5.015711, 3.708879, 12.144168], [3.541714, 2.070555, 10.283154], [6.490663, 4.908002, 9.923141], [5.017516, 3.288553, 8.034928], [0.551024, 5.436102, 23.640529], [0.555604, 1.723911, 25.576501], [-0.921664, 4.234139, 25.853377], [6.413051, 2.951038, 27.968863], [0.548204, 5.728514, 27.950425], [-0.919079, 4.259084, 30.094539], [6.421389, 1.717879, 30.318815], [0.625321, 4.540173, 1.024664], [7.965789, 1.998968, 1.24894], [6.498506, 0.529538, 3.393053], [0.633659, 3.307015, 3.374616], [7.968374, 2.023913, 5.490102], [0.620906, 4.534141, 5.766978], [6.495686, 0.82195, 7.702949], [7.899394, 2.969499, 23.308551], [6.426247, 1.35005, 21.420337], [0.569896, 4.187497, 21.060325], [7.901199, 2.549173, 19.199311], [-0.886977, 5.394744, 18.825165], [0.57331, 3.748591, 16.974285], [7.929792, 1.309107, 16.595718], [-0.883082, 4.948945, 14.74776], [6.4734, 2.509461, 14.369194], [7.933687, 0.863308, 12.518314], [-0.854489, 3.708879, 12.144168], [6.476814, 2.070555, 10.283154], [0.620463, 4.908002, 9.923141], [-0.852684, 3.288553, 8.034928]]}, "relaxed_by_dft_angstrom": {"symbols": ["Ti", "Ti", "Ti", "Ti", "Ti", "Ti", "Ti", "Ti", "Ti", "Ti", "Ti", "Ti", "Ti", "Ti", "Ti", "Ti", "Ti", "Ti", "Ti", "Ti", "Ti", "Ti", "Ti", "Ti", "Ti", "Ti", "Ti", "Ti", "Ti", "Ti", "Ti", "Ti", "Ti", "Ti", "Ti", "Ti", "Ti", "Ti", "Ti", "Ti", "Ti", "Ti", "Ti", "Ti", "Ti", "Ti", "Ti", "Ti", "Ti", "Ti", "Ti", "Ti", "Ti", "Ti", "Ti", "Ti", "Ti", "Ti", "Ti", "Ti", "Ti", "Ti", "Ti", "Ti", "Ti", "Ti", "Ti", "Ti", "Ti", "Ti", "Ti", "Ti", "Ti", "Ti", "Ti", "Ti", "Ti", "Ti", "Ti", "Ti", "Ti", "Ti", "Ti", "Ti"], "cell": [[8.8053, 0.0, 0.0], [-1.46755, 5.287906, 0.0], [-0.073378, 0.969449, 31.313173]], "positions": [[3.495286, 5.414456, 23.63594], [3.494652, 1.707471, 25.536297], [2.023453, 4.215751, 25.852533], [0.554068, 2.956346, 27.962268], [3.489871, 5.748814, 27.931642], [2.02027, 4.261156, 30.074581], [0.552258, 1.728696, 30.354635], [3.559352, 4.529356, 0.988843], [2.09134, 1.996896, 1.268897], [0.621739, 0.509238, 3.411836], [3.557542, 3.301706, 3.381211], [2.088157, 2.042301, 5.490946], [3.552058, 4.550581, 5.807181], [0.616324, 0.843596, 7.707539], [2.031868, 2.946477, 23.2965], [0.565775, 1.336462, 21.414758], [3.506016, 4.17412, 21.056302], [2.039961, 2.541914, 19.194436], [2.046486, 5.387071, 18.822816], [3.515363, 3.746804, 16.9704], [2.055124, 1.305577, 16.597514], [2.056486, 4.952475, 14.745965], [0.596247, 2.511248, 14.373079], [2.065124, 0.870981, 12.520663], [2.071649, 3.716138, 12.149042], [0.605594, 2.083932, 10.287177], [3.545835, 4.92159, 9.92872], [2.079742, 3.311575, 8.046978], [6.430386, 5.414456, 23.63594], [6.429752, 1.707471, 25.536297], [4.958553, 4.215751, 25.852533], [3.489168, 2.956346, 27.962268], [6.424971, 5.748814, 27.931642], [4.95537, 4.261156, 30.074581], [3.487358, 1.728696, 30.354635], [6.494452, 4.529356, 0.988843], [5.02644, 1.996896, 1.268897], [3.556839, 0.509238, 3.411836], [6.492642, 3.301706, 3.381211], [5.023257, 2.042301, 5.490946], [6.487158, 4.550581, 5.807181], [3.551424, 0.843596, 7.707539], [4.966968, 2.946477, 23.2965], [3.500875, 1.336462, 21.414758], [6.441116, 4.17412, 21.056302], [4.975061, 2.541914, 19.194436], [4.981586, 5.387071, 18.822816], [6.450463, 3.746804, 16.9704], [4.990224, 1.305577, 16.597514], [4.991586, 4.952475, 14.745965], [3.531347, 2.511248, 14.373079], [5.000224, 0.870981, 12.520663], [5.006749, 3.716138, 12.149042], [3.540694, 2.083932, 10.287177], [6.480935, 4.92159, 9.92872], [5.014842, 3.311575, 8.046978], [0.560186, 5.414456, 23.63594], [0.559552, 1.707471, 25.536297], [-0.911647, 4.215751, 25.852533], [6.424268, 2.956346, 27.962268], [0.554771, 5.748814, 27.931642], [-0.91483, 4.261156, 30.074581], [6.422458, 1.728696, 30.354635], [0.624252, 4.529356, 0.988843], [7.96154, 1.996896, 1.268897], [6.491939, 0.509238, 3.411836], [0.622442, 3.301706, 3.381211], [7.958357, 2.042301, 5.490946], [0.616958, 4.550581, 5.807181], [6.486524, 0.843596, 7.707539], [7.902068, 2.946477, 23.2965], [6.435975, 1.336462, 21.414758], [0.570916, 4.17412, 21.056302], [7.910161, 2.541914, 19.194436], [-0.888614, 5.387071, 18.822816], [0.580263, 3.746804, 16.9704], [7.925324, 1.305577, 16.597514], [-0.878614, 4.952475, 14.745965], [6.466447, 2.511248, 14.373079], [7.935324, 0.870981, 12.520663], [-0.863451, 3.716138, 12.149042], [6.475794, 2.083932, 10.287177], [0.610735, 4.92159, 9.92872], [-0.855358, 3.311575, 8.046978]]}}, {"cell": "(10-11) twin boundary with one Sb", "site": "in place of one Ti, 0.0 Å from site 8, with like sites only 2.86 Å apart, 12 neighbours at 2.83–2.95 Å and the next at 4.19", "energy_from_the_grain_eV": -0.068, "k_mesh": [4, 6, 1], "energy_eV": -214362.31348601723, "stress_GPa": [[1.6325, -0.0287, -0.1152], [-0.0287, -0.5318, 0.2494], [-0.1152, 0.2494, -0.6688]], "total_site_moment_bohr_magnetons": 0.0, "start_made_by": "relaxation in the learned potential PET-MAD", "start_angstrom": {"symbols": ["Ti", "Ti", "Ti", "Ti", "Ti", "Ti", "Ti", "Ti", "Ti", "Ti", "Ti", "Ti", "Ti", "Ti", "Ti", "Ti", "Ti", "Ti", "Ti", "Ti", "Ti", "Ti", "Ti", "Ti", "Ti", "Ti", "Ti", "Ti", "Ti", "Ti", "Ti", "Ti", "Ti", "Ti", "Ti", "Ti", "Ti", "Ti", "Ti", "Ti", "Ti", "Ti", "Ti", "Ti", "Ti", "Ti", "Ti", "Ti", "Ti", "Ti", "Ti", "Ti", "Ti", "Ti", "Ti", "Ti", "Ti", "Ti", "Ti", "Ti", "Ti", "Ti", "Ti", "Ti", "Ti", "Ti", "Ti", "Ti", "Ti", "Ti", "Ti", "Sb", "Ti", "Ti", "Ti", "Ti", "Ti", "Ti", "Ti", "Ti", "Ti", "Ti", "Ti", "Ti"], "cell": [[8.8053, 0.0, 0.0], [-1.46755, 5.287906, 0.0], [-0.073378, 0.969449, 31.313173]], "positions": [[3.523735, 5.405741, 23.668055], [3.505706, 1.724193, 25.534366], [2.02647, 4.237403, 25.844544], [0.556237, 2.96731, 27.962511], [3.499544, 5.755038, 27.950716], [2.027894, 4.263, 30.08169], [0.559944, 1.736294, 30.360202], [3.564628, 4.53139, 1.001238], [2.096187, 1.998881, 1.279519], [0.629531, 0.507366, 3.421769], [3.55702, 3.300165, 3.39293], [2.091168, 2.035825, 5.501997], [3.553823, 4.5442, 5.815525], [0.617674, 0.835451, 7.715918], [2.037464, 2.99208, 23.284383], [0.592332, 1.380354, 21.394538], [3.465604, 4.213178, 21.023959], [2.035263, 2.533815, 19.196924], [2.013684, 5.361881, 18.760703], [3.53479, 3.732586, 16.972158], [2.046942, 1.299659, 16.57709], [2.053574, 4.934801, 14.75174], [0.587107, 2.49405, 14.363319], [2.063257, 0.854067, 12.527786], [2.071258, 3.703385, 12.152235], [0.603319, 2.071889, 10.295683], [3.547232, 4.909866, 9.937047], [2.080845, 3.301853, 8.056881], [6.421284, 5.40147, 23.652758], [6.435916, 1.734158, 25.604155], [4.968571, 4.243143, 25.855045], [3.495524, 2.964416, 27.968564], [6.435908, 5.765384, 27.962401], [4.960224, 4.268754, 30.087985], [3.49589, 1.733479, 30.36324], [6.502465, 4.53094, 0.998809], [5.02999, 1.998906, 1.28325], [3.562492, 0.507038, 3.420733], [6.493059, 3.301721, 3.393066], [5.025486, 2.035862, 5.499689], [6.489168, 4.543881, 5.817472], [3.553525, 0.834179, 7.717108], [4.978604, 2.937357, 23.350145], [3.488404, 1.392319, 21.387146], [6.433546, 4.194416, 21.059213], [4.939168, 2.562141, 19.213796], [4.980646, 5.367559, 18.822261], [6.443228, 3.708762, 17.004973], [4.98979, 1.287294, 16.606478], [4.990796, 4.933886, 14.753799], [3.530448, 2.496846, 14.371478], [5.00011, 0.855265, 12.529174], [5.008784, 3.700508, 12.157093], [3.540106, 2.071287, 10.295418], [6.480231, 4.909821, 9.93378], [5.014048, 3.302073, 8.053237], [0.573768, 5.460521, 23.612753], [0.559306, 1.728234, 25.52712], [-0.900853, 4.243136, 25.843487], [6.43127, 2.977646, 27.988161], [0.563362, 5.760911, 27.94518], [-0.904383, 4.267323, 30.089087], [6.427148, 1.737216, 30.375839], [0.630173, 4.53205, 0.999763], [7.969393, 1.999305, 1.284969], [6.497302, 0.507127, 3.42014], [0.624103, 3.301268, 3.392316], [7.960817, 2.035893, 5.49933], [0.618752, 4.543965, 5.816896], [6.486903, 0.834781, 7.714832], [7.911249, 3.005255, 23.29901], [6.44637, 1.35587, 21.429074], [0.600234, 4.2451, 21.03728], [7.952034, 2.538656, 19.203141], [-0.869328, 5.356773, 18.795358], [0.560292, 3.721352, 16.943174], [7.921003, 1.271484, 16.612957], [-0.887077, 4.934216, 14.74705], [6.466556, 2.494283, 14.38987], [7.927679, 0.856509, 12.522183], [-0.869813, 3.7013, 12.152629], [6.473733, 2.072454, 10.289852], [0.609914, 4.910388, 9.935115], [-0.855059, 3.302251, 8.053711]]}, "relaxed_by_dft_angstrom": {"symbols": ["Ti", "Ti", "Ti", "Ti", "Ti", "Ti", "Ti", "Ti", "Ti", "Ti", "Ti", "Ti", "Ti", "Ti", "Ti", "Ti", "Ti", "Ti", "Ti", "Ti", "Ti", "Ti", "Ti", "Ti", "Ti", "Ti", "Ti", "Ti", "Ti", "Ti", "Ti", "Ti", "Ti", "Ti", "Ti", "Ti", "Ti", "Ti", "Ti", "Ti", "Ti", "Ti", "Ti", "Ti", "Ti", "Ti", "Ti", "Ti", "Ti", "Ti", "Ti", "Ti", "Ti", "Ti", "Ti", "Ti", "Ti", "Ti", "Ti", "Ti", "Ti", "Ti", "Ti", "Ti", "Ti", "Ti", "Ti", "Ti", "Ti", "Ti", "Ti", "Sb", "Ti", "Ti", "Ti", "Ti", "Ti", "Ti", "Ti", "Ti", "Ti", "Ti", "Ti", "Ti"], "cell": [[8.8053, 0.0, 0.0], [-1.46755, 5.287906, 0.0], [-0.073378, 0.969449, 31.313173]], "positions": [[3.53947, 5.304172, 23.612216], [3.534905, 1.714227, 25.51627], [2.045348, 4.227364, 25.860039], [0.558294, 2.966167, 27.973893], [3.49618, 5.739338, 27.98972], [2.017586, 4.266311, 30.088177], [0.553347, 1.730983, 30.367053], [3.55819, 4.535552, 0.995764], [2.084345, 2.008548, 1.280272], [0.616656, 0.521909, 3.424131], [3.548865, 3.314249, 3.388799], [2.077836, 2.055685, 5.501543], [3.544047, 4.5612, 5.813353], [0.610857, 0.854241, 7.714739], [1.986996, 2.945868, 23.301899], [0.587634, 1.280259, 21.360006], [3.46351, 4.250199, 20.880756], [2.009555, 2.538029, 19.170678], [1.946176, 5.374394, 18.812875], [3.523673, 3.758613, 17.024471], [2.090095, 1.294658, 16.57298], [2.058533, 4.930112, 14.737795], [0.572335, 2.502719, 14.350512], [2.071011, 0.867047, 12.530168], [2.07544, 3.713701, 12.141619], [0.595409, 2.089712, 10.294894], [3.542525, 4.927572, 9.938428], [2.071381, 3.323614, 8.057826], [6.450285, 5.457909, 23.677013], [6.407501, 1.662201, 25.628355], [4.971988, 4.197275, 25.907842], [3.488864, 2.939813, 27.965628], [6.453379, 5.743594, 27.943196], [4.967245, 4.261439, 30.080047], [3.481016, 1.736979, 30.367246], [6.496799, 4.534373, 1.005172], [5.020066, 2.004926, 1.279343], [3.55028, 0.523158, 3.426117], [6.483664, 3.314349, 3.394806], [5.016434, 2.055143, 5.497487], [6.477262, 4.563301, 5.820099], [3.541019, 0.853134, 7.708509], [5.088268, 2.885359, 23.446053], [3.523713, 1.464228, 21.437278], [6.330709, 4.137351, 21.124236], [4.979672, 2.488905, 19.175437], [5.090406, 5.340519, 18.820631], [6.445558, 3.713917, 16.947716], [4.978675, 1.28882, 16.573918], [5.005822, 4.93315, 14.748333], [3.530706, 2.505744, 14.400298], [4.9918, 0.871272, 12.53089], [4.989201, 3.713084, 12.152072], [3.536239, 2.084561, 10.283763], [6.472504, 4.927068, 9.92177], [5.002224, 3.321503, 8.050863], [0.590712, 5.438134, 23.648629], [0.588543, 1.707497, 25.572878], [-0.920404, 4.191742, 25.815752], [6.447377, 2.957546, 27.99173], [0.550174, 5.745712, 27.925817], [-0.904471, 4.264348, 30.102154], [6.43044, 1.732456, 30.379776], [0.626479, 4.541093, 1.006955], [7.961048, 2.004174, 1.286722], [6.48422, 0.521552, 3.418935], [0.615683, 3.313598, 3.392689], [7.947015, 2.055087, 5.495886], [0.606438, 4.561301, 5.815817], [6.471504, 0.85429, 7.716071], [7.961525, 3.032188, 23.221482], [6.446094, 1.32859, 21.431972], [0.678788, 4.201625, 21.07352], [7.932096, 2.592261, 19.241235], [-0.875486, 5.388615, 18.727916], [0.59062, 3.706741, 16.926837], [7.9111, 1.282816, 16.637878], [-0.887451, 4.951987, 14.757597], [6.486019, 2.497493, 14.359668], [7.930823, 0.860343, 12.505142], [-0.868345, 3.714948, 12.158183], [6.469663, 2.090833, 10.295317], [0.595422, 4.928267, 9.936027], [-0.862635, 3.319096, 8.050389]]}}, {"cell": "(10-11) twin boundary with one Sb", "site": "in place of one Ti, 0.0 Å from site 8, with like sites only 2.88 Å apart, 12 neighbours at 2.85–2.98 Å and the next at 4.15", "energy_from_the_grain_eV": -0.061, "k_mesh": [4, 6, 1], "energy_eV": -214362.3061085802, "stress_GPa": [[1.7806, -0.0199, -0.102], [-0.0199, -0.6066, 0.2093], [-0.102, 0.2093, -0.7352]], "total_site_moment_bohr_magnetons": 0.0, "start_made_by": "relaxation in the learned potential PET-MAD", "start_angstrom": {"symbols": ["Ti", "Ti", "Ti", "Ti", "Ti", "Ti", "Ti", "Ti", "Ti", "Ti", "Ti", "Ti", "Ti", "Ti", "Ti", "Ti", "Ti", "Ti", "Ti", "Ti", "Ti", "Ti", "Ti", "Ti", "Ti", "Ti", "Ti", "Ti", "Ti", "Ti", "Ti", "Ti", "Ti", "Ti", "Ti", "Ti", "Ti", "Ti", "Ti", "Ti", "Ti", "Ti", "Ti", "Ti", "Ti", "Ti", "Ti", "Ti", "Ti", "Ti", "Ti", "Ti", "Ti", "Ti", "Ti", "Ti", "Ti", "Ti", "Ti", "Ti", "Ti", "Ti", "Ti", "Ti", "Ti", "Ti", "Ti", "Ti", "Ti", "Ti", "Sb", "Ti", "Ti", "Ti", "Ti", "Ti", "Ti", "Ti", "Ti", "Ti", "Ti", "Ti", "Ti", "Ti"], "cell": [[8.8053, 0.0, 0.0], [-1.46755, 5.287906, 0.0], [-0.073378, 0.969449, 31.313173]], "positions": [[3.473263, 5.335828, 23.663946], [3.505038, 1.731542, 25.527267], [2.062517, 4.255048, 25.936219], [0.551698, 2.987309, 27.966941], [3.51754, 5.788953, 27.964137], [2.021539, 4.289831, 30.070074], [0.557061, 1.759968, 30.365304], [3.566933, 4.550981, 0.989312], [2.092752, 2.021109, 1.277979], [0.627524, 0.526806, 3.417539], [3.557361, 3.320108, 3.388108], [2.090738, 2.051121, 5.495914], [3.553236, 4.560344, 5.809953], [0.617741, 0.847827, 7.712558], [2.050273, 2.891449, 23.33654], [0.56254, 1.342439, 21.379376], [3.503707, 4.12196, 21.094675], [2.040795, 2.519583, 19.205833], [2.054598, 5.360485, 18.847334], [3.515727, 3.727763, 16.973273], [2.051804, 1.290244, 16.603714], [2.056262, 4.942865, 14.748094], [0.598684, 2.499704, 14.372869], [2.065551, 0.864174, 12.520794], [2.072808, 3.709441, 12.152742], [0.605384, 2.082312, 10.290156], [3.545186, 4.920542, 9.931159], [2.080547, 3.315574, 8.048766], [6.439072, 5.391172, 23.639532], [6.391154, 1.719417, 25.526065], [4.940967, 4.247987, 25.899432], [3.496513, 2.969284, 27.989769], [6.441223, 5.805245, 27.903079], [4.970191, 4.294263, 30.075291], [3.489088, 1.762301, 30.384446], [6.500203, 4.552953, 0.997279], [5.034227, 2.02129, 1.279196], [3.562938, 0.525439, 3.413312], [6.493224, 3.320112, 3.39085], [5.024527, 2.051766, 5.496054], [6.489264, 4.559707, 5.813512], [3.552679, 0.847418, 7.711839], [4.954894, 2.896526, 23.331476], [3.50367, 1.289088, 21.438738], [6.461725, 4.182169, 21.042996], [4.982413, 2.520295, 19.211392], [4.971872, 5.355282, 18.843823], [6.444692, 3.729726, 16.960292], [4.991761, 1.287843, 16.6096], [4.985158, 4.940076, 14.741639], [3.530357, 2.49804, 14.38021], [4.997438, 0.864984, 12.518133], [5.004405, 3.709291, 12.14898], [3.539249, 2.083397, 10.286167], [6.48088, 4.920685, 9.93209], [5.014999, 3.315318, 8.049412], [0.605911, 5.37261, 23.67412], [0.599206, 1.694133, 25.517409], [-0.910849, 4.232736, 25.872247], [6.432017, 3.003719, 27.963634], [0.536236, 5.783297, 27.926673], [-0.911643, 4.295509, 30.08126], [6.433814, 1.764088, 30.363881], [0.627373, 4.551674, 0.995752], [7.966354, 2.021226, 1.278163], [6.497144, 0.525771, 3.417136], [0.621694, 3.320703, 3.390658], [7.960647, 2.051149, 5.497549], [0.618442, 4.560348, 5.81196], [6.486828, 0.847977, 7.712127], [7.900799, 2.9347, 23.291162], [6.441592, 1.283218, 21.415178], [0.54983, 4.175475, 21.026144], [7.910553, 2.500561, 19.135109], [-0.889609, 5.356607, 18.82916], [0.586095, 3.736534, 16.968653], [7.919779, 1.287046, 16.575276], [-0.876502, 4.938937, 14.744851], [6.459691, 2.498449, 14.370894], [7.93387, 0.863858, 12.52326], [-0.86457, 3.709502, 12.149435], [6.475541, 2.08268, 10.288606], [0.611597, 4.919785, 9.93191], [-0.854942, 3.315176, 8.050591]]}, "relaxed_by_dft_angstrom": {"symbols": ["Ti", "Ti", "Ti", "Ti", "Ti", "Ti", "Ti", "Ti", "Ti", "Ti", "Ti", "Ti", "Ti", "Ti", "Ti", "Ti", "Ti", "Ti", "Ti", "Ti", "Ti", "Ti", "Ti", "Ti", "Ti", "Ti", "Ti", "Ti", "Ti", "Ti", "Ti", "Ti", "Ti", "Ti", "Ti", "Ti", "Ti", "Ti", "Ti", "Ti", "Ti", "Ti", "Ti", "Ti", "Ti", "Ti", "Ti", "Ti", "Ti", "Ti", "Ti", "Ti", "Ti", "Ti", "Ti", "Ti", "Ti", "Ti", "Ti", "Ti", "Ti", "Ti", "Ti", "Ti", "Ti", "Ti", "Ti", "Ti", "Ti", "Ti", "Sb", "Ti", "Ti", "Ti", "Ti", "Ti", "Ti", "Ti", "Ti", "Ti", "Ti", "Ti", "Ti", "Ti"], "cell": [[8.8053, 0.0, 0.0], [-1.46755, 5.287906, 0.0], [-0.073378, 0.969449, 31.313173]], "positions": [[3.460393, 5.34216, 23.678905], [3.515488, 1.694088, 25.575638], [2.074144, 4.225954, 25.917186], [0.553362, 2.987203, 27.972057], [3.500424, 5.767397, 27.984247], [2.017803, 4.288019, 30.084311], [0.559337, 1.752423, 30.362554], [3.567718, 4.547637, 0.995308], [2.08715, 2.024525, 1.279979], [0.622103, 0.531403, 3.419856], [3.557013, 3.323927, 3.390733], [2.087714, 2.057948, 5.494996], [3.548882, 4.566112, 5.811683], [0.613463, 0.856463, 7.709636], [2.035964, 2.873202, 23.333031], [0.540383, 1.3372, 21.334401], [3.507869, 4.128554, 21.078881], [2.032176, 2.518027, 19.19059], [2.05889, 5.368313, 18.829619], [3.522616, 3.722794, 16.969856], [2.058597, 1.29036, 16.595609], [2.059456, 4.94609, 14.739818], [0.60166, 2.499994, 14.36323], [2.066759, 0.869972, 12.51355], [2.071806, 3.716442, 12.147608], [0.603756, 2.090025, 10.287731], [3.542179, 4.929284, 9.926854], [2.077054, 3.322876, 8.047628], [6.435869, 5.397492, 23.625427], [6.414235, 1.693501, 25.549033], [4.939174, 4.237133, 25.910409], [3.4978, 2.969497, 27.996262], [6.438962, 5.771754, 27.953079], [4.966035, 4.284767, 30.088338], [3.487241, 1.758893, 30.3887], [6.498499, 4.55122, 0.996916], [5.032646, 2.019304, 1.282205], [3.556292, 0.530649, 3.414097], [6.492964, 3.323305, 3.39003], [5.02082, 2.059082, 5.493579], [6.485655, 4.565124, 5.812771], [3.549228, 0.855799, 7.709319], [4.968712, 2.895059, 23.334866], [3.508136, 1.286197, 21.432587], [6.460591, 4.164004, 21.033534], [4.989636, 2.517638, 19.194973], [4.982992, 5.360455, 18.831854], [6.447379, 3.736361, 16.956525], [4.999744, 1.279976, 16.60488], [4.990543, 4.946069, 14.73435], [3.532956, 2.502794, 14.372238], [4.999367, 0.871451, 12.512791], [5.004493, 3.716886, 12.144107], [3.537702, 2.091317, 10.284447], [6.477667, 4.929247, 9.928762], [5.011595, 3.323457, 8.047946], [0.621377, 5.374088, 23.715212], [0.585344, 1.686329, 25.552427], [-0.924941, 4.243212, 25.878779], [6.438121, 2.983379, 27.964226], [0.546822, 5.76973, 27.947115], [-0.906722, 4.280867, 30.09019], [6.426156, 1.757494, 30.365718], [0.624127, 4.553774, 1.004005], [7.963221, 2.021369, 1.283291], [6.491928, 0.529648, 3.419609], [0.621863, 3.32327, 3.39302], [7.957214, 2.058418, 5.495454], [0.61522, 4.56546, 5.813907], [6.484134, 0.856438, 7.707992], [7.906463, 2.940449, 23.293372], [6.428778, 1.273565, 21.409355], [0.556035, 4.184961, 21.044071], [7.927037, 2.518145, 19.128375], [-0.876023, 5.365316, 18.794409], [0.59374, 3.735172, 16.946118], [7.924695, 1.291315, 16.570744], [-0.872726, 4.940456, 14.739167], [6.460645, 2.503347, 14.368269], [7.933557, 0.871661, 12.51808], [-0.866775, 3.716739, 12.143814], [6.473345, 2.090494, 10.285132], [0.60936, 4.928354, 9.927295], [-0.858604, 3.323578, 8.049311]]}}, {"cell": "(10-11) twin boundary with one Sb", "site": "in place of one Ti, 0.1 Å from site 2, with like sites only 2.94 Å apart, 11 neighbours at 2.76–2.94 Å and the next at 4.03", "energy_from_the_grain_eV": -0.005, "k_mesh": [4, 6, 1], "energy_eV": -214362.2494787403, "stress_GPa": [[1.3525, -0.0242, -0.1036], [-0.0242, -0.6201, 0.314], [-0.1036, 0.314, -0.7599]], "total_site_moment_bohr_magnetons": 0.0, "start_made_by": "relaxation in the learned potential PET-MAD", "start_angstrom": {"symbols": ["Ti", "Ti", "Ti", "Ti", "Ti", "Ti", "Ti", "Ti", "Ti", "Ti", "Ti", "Ti", "Ti", "Ti", "Ti", "Ti", "Ti", "Ti", "Ti", "Ti", "Ti", "Ti", "Ti", "Ti", "Ti", "Ti", "Ti", "Ti", "Ti", "Ti", "Ti", "Ti", "Ti", "Ti", "Ti", "Ti", "Ti", "Ti", "Ti", "Ti", "Ti", "Ti", "Ti", "Ti", "Ti", "Ti", "Ti", "Ti", "Ti", "Ti", "Ti", "Ti", "Ti", "Ti", "Ti", "Ti", "Ti", "Ti", "Ti", "Ti", "Ti", "Ti", "Ti", "Ti", "Ti", "Ti", "Sb", "Ti", "Ti", "Ti", "Ti", "Ti", "Ti", "Ti", "Ti", "Ti", "Ti", "Ti", "Ti", "Ti", "Ti", "Ti", "Ti", "Ti"], "cell": [[8.8053, 0.0, 0.0], [-1.46755, 5.287906, 0.0], [-0.073378, 0.969449, 31.313173]], "positions": [[3.498365, 5.431353, 23.629461], [3.501391, 1.722239, 25.527027], [2.029013, 4.232749, 25.848514], [0.552262, 2.96656, 27.959096], [3.496426, 5.763671, 27.93454], [2.020395, 4.2655, 30.060641], [0.554838, 1.758815, 30.377437], [3.600703, 4.520546, 0.911855], [2.131529, 1.959629, 1.285541], [0.61876, 0.390032, 3.42724], [3.546763, 3.237618, 3.389215], [2.128135, 1.996296, 5.491914], [3.587722, 4.536114, 5.905129], [0.614781, 0.868499, 7.701462], [2.033912, 2.963423, 23.294295], [0.569928, 1.353182, 21.414791], [3.507941, 4.191055, 21.054213], [2.04286, 2.558125, 19.197933], [2.04883, 5.403988, 18.825053], [3.51625, 3.762144, 16.977921], [2.05645, 1.321677, 16.603269], [2.056628, 4.966459, 14.757831], [0.598345, 2.526847, 14.384729], [2.063116, 0.882911, 12.535855], [2.071206, 3.731736, 12.159447], [0.603898, 2.092781, 10.30181], [3.546806, 4.930898, 9.946278], [2.079076, 3.312939, 8.071508], [6.435254, 5.431216, 23.632571], [6.431116, 1.724015, 25.523297], [4.959685, 4.23593, 25.845387], [3.487975, 2.968954, 27.939671], [6.434137, 5.761523, 27.921952], [4.96568, 4.25038, 30.054139], [3.476229, 1.742662, 30.346852], [6.462237, 4.511476, 0.942414], [5.02672, 1.96585, 1.293247], [3.584408, 0.404798, 3.42553], [6.502947, 3.226587, 3.389365], [5.02142, 2.008897, 5.487654], [6.453314, 4.530561, 5.877661], [3.541829, 0.85322, 7.731815], [4.97056, 2.96401, 23.290894], [3.503188, 1.353636, 21.415484], [6.443939, 4.191988, 21.054857], [4.97746, 2.557863, 19.198597], [4.98307, 5.404517, 18.824416], [6.452822, 3.760599, 16.978572], [4.990884, 1.322712, 16.602597], [4.99317, 4.964898, 14.759743], [3.531684, 2.527072, 14.380965], [5.001321, 0.881622, 12.540443], [5.00859, 3.732304, 12.16217], [3.541967, 2.089829, 10.317816], [6.486053, 4.931679, 9.94708], [5.019182, 3.303995, 8.083583], [0.562532, 5.43216, 23.633332], [0.563192, 1.722519, 25.538067], [-0.907414, 4.231229, 25.842886], [6.430057, 2.969891, 27.937117], [0.559378, 5.763169, 27.919874], [-0.907816, 4.277981, 30.068303], [6.447177, 1.742747, 30.329485], [0.629855, 4.536654, 0.932243], [7.921074, 1.964951, 1.273716], [6.473399, 0.381373, 3.42934], [0.62125, 3.207706, 3.394565], [7.91549, 2.00949, 5.502554], [0.620386, 4.54897, 5.881696], [6.500882, 0.856153, 7.744896], [7.907194, 2.963358, 23.290707], [6.438733, 1.352871, 21.4152], [0.574509, 4.191631, 21.055727], [7.912538, 2.557194, 19.19954], [-0.886488, 5.403752, 18.825641], [0.581774, 3.761829, 16.979589], [7.927126, 1.3216, 16.604458], [-0.87777, 4.966579, 14.758914], [6.468783, 2.526174, 14.382368], [7.939411, 0.882972, 12.538388], [-0.859469, 3.72965, 12.163077], [6.47926, 2.090243, 10.319405], [0.609623, 4.936489, 9.939245], [-0.853352, 3.323942, 8.064852]]}, "relaxed_by_dft_angstrom": {"symbols": ["Ti", "Ti", "Ti", "Ti", "Ti", "Ti", "Ti", "Ti", "Ti", "Ti", "Ti", "Ti", "Ti", "Ti", "Ti", "Ti", "Ti", "Ti", "Ti", "Ti", "Ti", "Ti", "Ti", "Ti", "Ti", "Ti", "Ti", "Ti", "Ti", "Ti", "Ti", "Ti", "Ti", "Ti", "Ti", "Ti", "Ti", "Ti", "Ti", "Ti", "Ti", "Ti", "Ti", "Ti", "Ti", "Ti", "Ti", "Ti", "Ti", "Ti", "Ti", "Ti", "Ti", "Ti", "Ti", "Ti", "Ti", "Ti", "Ti", "Ti", "Ti", "Ti", "Ti", "Ti", "Ti", "Ti", "Sb", "Ti", "Ti", "Ti", "Ti", "Ti", "Ti", "Ti", "Ti", "Ti", "Ti", "Ti", "Ti", "Ti", "Ti", "Ti", "Ti", "Ti"], "cell": [[8.8053, 0.0, 0.0], [-1.46755, 5.287906, 0.0], [-0.073378, 0.969449, 31.313173]], "positions": [[3.501703, 5.422766, 23.6319], [3.502695, 1.716159, 25.529841], [2.03305, 4.224739, 25.848968], [0.560424, 2.961538, 27.965975], [3.491641, 5.754945, 27.935587], [2.01297, 4.263056, 30.083826], [0.551152, 1.732391, 30.351749], [3.599696, 4.499719, 0.908573], [2.135656, 1.936906, 1.265178], [0.577879, 0.429076, 3.428274], [3.571524, 3.261984, 3.379253], [2.139714, 1.99017, 5.497524], [3.577201, 4.539522, 5.894779], [0.611869, 0.871052, 7.716771], [2.037302, 2.954657, 23.295979], [0.572989, 1.342891, 21.4167], [3.512141, 4.182828, 21.055914], [2.045834, 2.550565, 19.200077], [2.050826, 5.396722, 18.82904], [3.519113, 3.756913, 16.979417], [2.056862, 1.317205, 16.605462], [2.058398, 4.965166, 14.758593], [0.595857, 2.523852, 14.388396], [2.061086, 0.88821, 12.535165], [2.063696, 3.732848, 12.164666], [0.602779, 2.096868, 10.299674], [3.54168, 4.938579, 9.937036], [2.068712, 3.331551, 8.051462], [6.439767, 5.423074, 23.638058], [6.432868, 1.718517, 25.527608], [4.96105, 4.226567, 25.850112], [3.491433, 2.965511, 27.945698], [6.431526, 5.755437, 27.920048], [4.971475, 4.242371, 30.06501], [3.477901, 1.729342, 30.319437], [6.446622, 4.515724, 0.963581], [5.033569, 1.946008, 1.266694], [3.588634, 0.493036, 3.433757], [6.506446, 3.213257, 3.383056], [5.028541, 2.016416, 5.495272], [6.44075, 4.554247, 5.850543], [3.532184, 0.857789, 7.744259], [4.973874, 2.956734, 23.295988], [3.507438, 1.344625, 21.41892], [6.447045, 4.182669, 21.05884], [4.981646, 2.550134, 19.200681], [4.987019, 5.396593, 18.82814], [6.455096, 3.756584, 16.978702], [4.991684, 1.31721, 16.606786], [4.992421, 4.964961, 14.759586], [3.531739, 2.524529, 14.383242], [4.998383, 0.883663, 12.531698], [5.004431, 3.73105, 12.166056], [3.534387, 2.102339, 10.311262], [6.472035, 4.936718, 9.949642], [5.017513, 3.305943, 8.068709], [0.565366, 5.423241, 23.636889], [0.567412, 1.718848, 25.538459], [-0.904932, 4.224178, 25.848929], [6.432753, 2.963984, 27.94717], [0.55909, 5.752749, 27.925301], [-0.910084, 4.272267, 30.077557], [6.436476, 1.722556, 30.311177], [0.637559, 4.561341, 0.961915], [7.92713, 1.960589, 1.228923], [6.488697, 0.419098, 3.437572], [0.636846, 3.239724, 3.387238], [7.918107, 2.031509, 5.536851], [0.618548, 4.577076, 5.84763], [6.49424, 0.852672, 7.753937], [7.910921, 2.954983, 23.294915], [6.442653, 1.344117, 21.418833], [0.578307, 4.181958, 21.058526], [7.915924, 2.550365, 19.200781], [-0.884381, 5.396109, 18.828226], [0.584627, 3.757427, 16.980569], [7.928143, 1.316929, 16.605604], [-0.876918, 4.96329, 14.757394], [6.464056, 2.524108, 14.382944], [7.937138, 0.887103, 12.53735], [-0.862519, 3.731715, 12.160915], [6.473594, 2.101106, 10.312096], [0.609538, 4.93424, 9.947537], [-0.865728, 3.346652, 8.065563]]}}, {"cell": "clean Σ7(0001) twist boundary", "k_mesh": [5, 5, 1], "energy_eV": -210364.32520815844, "stress_GPa": [[0.4088, 0.0046, 0.0438], [0.0046, 0.4026, -0.0083], [0.0438, -0.0083, -0.0734]], "total_site_moment_bohr_magnetons": 0.0, "start_made_by": "relaxation in the learned potential PET-MAD", "start_angstrom": {"symbols": ["Ti", "Ti", "Ti", "Ti", "Ti", "Ti", "Ti", "Ti", "Ti", "Ti", "Ti", "Ti", "Ti", "Ti", "Ti", "Ti", "Ti", "Ti", "Ti", "Ti", "Ti", "Ti", "Ti", "Ti", "Ti", "Ti", "Ti", "Ti", "Ti", "Ti", "Ti", "Ti", "Ti", "Ti", "Ti", "Ti", "Ti", "Ti", "Ti", "Ti", "Ti", "Ti", "Ti", "Ti", "Ti", "Ti", "Ti", "Ti", "Ti", "Ti", "Ti", "Ti", "Ti", "Ti", "Ti", "Ti", "Ti", "Ti", "Ti", "Ti", "Ti", "Ti", "Ti", "Ti", "Ti", "Ti", "Ti", "Ti", "Ti", "Ti", "Ti", "Ti", "Ti", "Ti", "Ti", "Ti", "Ti", "Ti", "Ti", "Ti", "Ti", "Ti", "Ti", "Ti"], "cell": [[7.33775, 2.541871, 0.0], [1.46755, 7.625613, 0.0], [-0.807153, 4.109358, 27.962689]], "positions": [[0.026623, 4.550749, 22.176398], [5.825414, 6.242931, 24.492771], [1.443164, 7.153359, 22.154396], [-0.039264, 6.23098, 24.472934], [2.839313, 9.519885, 22.172895], [1.373653, 8.772107, 24.494245], [2.772875, 4.527202, 22.146873], [2.87773, 11.276286, 24.491378], [4.385766, 6.988224, 22.151148], [2.867953, 6.221687, 24.470263], [5.801226, 9.612466, 22.259482], [4.328165, 8.735731, 24.47146], [7.204472, 12.22364, 22.175711], [5.783534, 11.327519, 24.471704], [-0.05712, 4.52746, 26.816563], [8.087363, 9.731562, 1.180415], [1.414667, 7.071048, 26.822029], [0.752149, 2.10999, 1.174958], [2.874695, 9.606024, 26.821847], [2.220345, 4.650887, 1.187647], [4.339095, 12.153985, 26.8162], [3.68633, 7.198532, 1.180938], [4.343913, 7.060491, 26.81604], [3.691148, 2.105037, 1.180778], [5.809898, 9.608135, 26.809331], [5.155548, 4.652999, 1.175131], [7.278094, 12.149033, 26.82202], [6.615577, 7.187975, 1.174949], [2.20483, 8.016091, 3.504207], [8.003621, 9.708273, 5.82058], [2.246709, 2.931503, 3.525274], [0.825771, 2.035382, 5.821267], [3.702078, 5.523291, 3.525518], [2.229017, 4.646557, 5.737496], [5.16229, 8.037336, 3.526715], [3.644477, 7.270799, 5.84583], [5.152513, 2.982736, 3.5056], [5.257368, 9.73182, 5.850105], [6.65659, 5.486916, 3.502733], [5.19093, 4.739137, 5.824083], [8.069507, 8.028043, 3.524044], [6.587079, 7.105664, 5.842582], [1.187914, 5.883676, 19.805427], [6.852117, 8.249996, 17.506863], [4.00826, 4.930708, 19.802612], [2.271343, 4.645324, 17.484077], [0.864103, 8.848567, 19.831449], [6.462654, 11.196822, 17.506618], [3.422934, 7.851151, 19.801925], [1.804136, 7.528878, 17.486944], [6.150036, 6.64869, 19.827175], [4.536603, 6.490963, 17.485551], [3.073543, 10.793614, 19.823926], [-0.062819, 2.831692, 17.508059], [5.809677, 9.610839, 19.71884], [4.107738, 9.386911, 17.505388], [1.18703, 5.976793, 15.156475], [6.843214, 8.282229, 12.840503], [3.912207, 4.888755, 15.156302], [2.230226, 4.648986, 12.827987], [8.110665, 11.428146, 15.162122], [6.428339, 11.178031, 12.840684], [3.492051, 7.798444, 15.161759], [1.814521, 7.558761, 12.834696], [6.215722, 6.700261, 15.162282], [4.538192, 6.460579, 12.835219], [1.601905, 3.080992, 15.156294], [-0.080422, 2.830876, 12.834856], [5.800017, 9.610037, 15.168991], [4.118037, 9.370268, 12.840676], [1.178126, 6.009026, 10.490115], [6.842329, 8.375347, 8.191551], [3.922505, 4.872112, 10.49159], [2.220566, 4.648183, 8.278138], [8.093062, 11.42733, 10.488919], [4.9567, 3.465408, 8.173052], [3.493641, 7.768059, 10.511427], [1.880207, 7.610332, 8.169803], [6.226108, 6.730145, 10.510034], [4.607309, 6.407872, 8.195053], [1.567589, 3.0622, 10.49036], [7.16614, 5.410455, 8.165529], [5.7589, 9.613698, 10.512901], [4.021983, 9.328314, 8.194366]]}, "relaxed_by_dft_angstrom": {"symbols": ["Ti", "Ti", "Ti", "Ti", "Ti", "Ti", "Ti", "Ti", "Ti", "Ti", "Ti", "Ti", "Ti", "Ti", "Ti", "Ti", "Ti", "Ti", "Ti", "Ti", "Ti", "Ti", "Ti", "Ti", "Ti", "Ti", "Ti", "Ti", "Ti", "Ti", "Ti", "Ti", "Ti", "Ti", "Ti", "Ti", "Ti", "Ti", "Ti", "Ti", "Ti", "Ti", "Ti", "Ti", "Ti", "Ti", "Ti", "Ti", "Ti", "Ti", "Ti", "Ti", "Ti", "Ti", "Ti", "Ti", "Ti", "Ti", "Ti", "Ti", "Ti", "Ti", "Ti", "Ti", "Ti", "Ti", "Ti", "Ti", "Ti", "Ti", "Ti", "Ti", "Ti", "Ti", "Ti", "Ti", "Ti", "Ti", "Ti", "Ti", "Ti", "Ti", "Ti", "Ti"], "cell": [[7.33775, 2.541871, 0.0], [1.46755, 7.625613, 0.0], [-0.807153, 4.109358, 27.962689]], "positions": [[0.007538, 4.531087, 22.194856], [5.830472, 6.239214, 24.503041], [1.451933, 7.139139, 22.212168], [-0.025719, 6.205534, 24.46635], [2.840224, 9.545436, 22.193443], [1.378052, 8.770845, 24.504069], [2.784829, 4.533236, 22.210653], [2.882158, 11.272352, 24.502992], [4.376082, 6.989799, 22.211891], [2.869798, 6.218972, 24.490351], [5.806058, 9.609981, 22.290383], [4.308313, 8.737464, 24.465899], [7.233891, 12.211301, 22.194242], [5.804477, 11.345759, 24.466899], [-0.050602, 4.526741, 26.825124], [8.080845, 9.732282, 1.171854], [1.408092, 7.073894, 26.839852], [0.749481, 2.105907, 1.159146], [2.868053, 9.599207, 26.83786], [2.221505, 4.652288, 1.194995], [4.342495, 12.149384, 26.834923], [3.684075, 7.195319, 1.170644], [4.346168, 7.063703, 26.826334], [3.687748, 2.109639, 1.162055], [5.808738, 9.606734, 26.801983], [5.16219, 4.659815, 1.159118], [7.280762, 12.153115, 26.837832], [6.622151, 7.185128, 1.157126], [2.199771, 8.019809, 3.493937], [8.022705, 9.727936, 5.802122], [2.225766, 2.913264, 3.530079], [0.796352, 2.047722, 5.802736], [3.72193, 5.521559, 3.531079], [2.224185, 4.649041, 5.706595], [5.160445, 8.040051, 3.506627], [3.654161, 7.269223, 5.785087], [5.148085, 2.986671, 3.493986], [5.245414, 9.725786, 5.786325], [6.652191, 5.488178, 3.492909], [5.190019, 4.713587, 5.803535], [8.055962, 8.053489, 3.530628], [6.578311, 7.119883, 5.78481], [1.196551, 5.907739, 19.784879], [6.871194, 8.244237, 17.512423], [3.976363, 4.930169, 19.78408], [2.26679, 4.645786, 17.474254], [0.855242, 8.858607, 19.767669], [6.449977, 11.221532, 17.511423], [3.433357, 7.825809, 19.783466], [1.798564, 7.526868, 17.47533], [6.159613, 6.646559, 19.766432], [4.530526, 6.489388, 17.475281], [3.060123, 10.783664, 19.766154], [-0.06554, 2.829856, 17.487971], [5.804268, 9.610326, 19.68794], [4.085717, 9.368309, 17.511972], [1.190667, 5.967999, 15.140462], [6.839576, 8.291023, 12.856516], [3.911244, 4.893536, 15.140491], [2.229669, 4.650717, 12.820639], [8.1058, 11.425136, 15.143399], [6.421177, 11.177827, 12.858508], [3.485732, 7.800195, 15.153199], [1.815423, 7.554941, 12.844989], [6.21482, 6.704081, 15.151989], [4.544511, 6.458828, 12.843779], [1.609066, 3.081195, 15.13847], [-0.075557, 2.833887, 12.853579], [5.800575, 9.608305, 15.176339], [4.118999, 9.365486, 12.856487], [1.159049, 6.014785, 10.484555], [6.833692, 8.351283, 8.212099], [3.944527, 4.890713, 10.485006], [2.225975, 4.648697, 8.309038], [8.095783, 11.429166, 10.509007], [4.970121, 3.475358, 8.230824], [3.499718, 7.769634, 10.521697], [1.87063, 7.612464, 8.230546], [6.23168, 6.732154, 10.521648], [4.596886, 6.433213, 8.213512], [1.580266, 3.03749, 10.485555], [7.175001, 5.400415, 8.229309], [5.763454, 9.613237, 10.522724], [4.05388, 9.328853, 8.212898]]}}, {"cell": "Σ7(0001) twist boundary with one Sb", "site": "in place of one Ti, 0.2 Å from site 3, with like sites only 2.95 Å apart, 12 neighbours at 2.83–3.00 Å and the next at 4.10", "energy_from_the_grain_eV": -0.421, "k_mesh": [5, 5, 1], "energy_eV": -214360.84427408327, "stress_GPa": [[0.3119, 0.0864, 0.1899], [0.0864, 0.2645, -0.4323], [0.1899, -0.4323, -0.4465]], "total_site_moment_bohr_magnetons": 0.0, "start_made_by": "relaxation in the learned potential PET-MAD", "start_angstrom": {"symbols": ["Ti", "Ti", "Ti", "Ti", "Ti", "Ti", "Ti", "Ti", "Ti", "Ti", "Ti", "Ti", "Ti", "Ti", "Ti", "Ti", "Ti", "Ti", "Ti", "Ti", "Ti", "Ti", "Ti", "Ti", "Ti", "Ti", "Ti", "Ti", "Ti", "Ti", "Ti", "Sb", "Ti", "Ti", "Ti", "Ti", "Ti", "Ti", "Ti", "Ti", "Ti", "Ti", "Ti", "Ti", "Ti", "Ti", "Ti", "Ti", "Ti", "Ti", "Ti", "Ti", "Ti", "Ti", "Ti", "Ti", "Ti", "Ti", "Ti", "Ti", "Ti", "Ti", "Ti", "Ti", "Ti", "Ti", "Ti", "Ti", "Ti", "Ti", "Ti", "Ti", "Ti", "Ti", "Ti", "Ti", "Ti", "Ti", "Ti", "Ti", "Ti", "Ti", "Ti", "Ti"], "cell": [[7.33775, 2.541871, 0.0], [1.46755, 7.625613, 0.0], [-0.807153, 4.109358, 27.962689]], "positions": [[0.024761, 4.468441, 22.178988], [5.848248, 6.181101, 24.494101], [1.484465, 7.099058, 22.205789], [0.005877, 6.137241, 24.459831], [2.864138, 9.504646, 22.197758], [1.400791, 8.707086, 24.502484], [2.817095, 4.472407, 22.246959], [2.898151, 11.209101, 24.509945], [4.390674, 6.942781, 22.18846], [2.894078, 6.15953, 24.490555], [5.833619, 9.548132, 22.291728], [4.334211, 8.675531, 24.467332], [7.238123, 12.160803, 22.214257], [5.829104, 11.272978, 24.474931], [-0.018, 4.446588, 26.817433], [8.114088, 9.648519, 1.149459], [1.433639, 6.989362, 26.828586], [0.787667, 2.006496, 1.18964], [2.905568, 9.515424, 26.834632], [2.275136, 4.545857, 1.188032], [4.375653, 12.062241, 26.832378], [3.711145, 7.08483, 1.165058], [4.371015, 6.981729, 26.817458], [3.707261, 2.002728, 1.149333], [5.845121, 9.51635, 26.797623], [5.202074, 4.56936, 1.158213], [7.317831, 12.077278, 26.829648], [6.675002, 7.076065, 1.139707], [2.256416, 7.922942, 3.478088], [8.040124, 9.586162, 5.731595], [2.247171, 2.804284, 3.515943], [0.803977, 1.953774, 5.86862], [3.766919, 5.384102, 3.548701], [2.247694, 4.566047, 5.744241], [5.251831, 7.897266, 3.469345], [3.752564, 7.088732, 5.709202], [5.133161, 2.842675, 3.470039], [5.277934, 9.584386, 5.795897], [6.681097, 5.35805, 3.489758], [5.205068, 4.538501, 5.823267], [8.135874, 7.977434, 3.478546], [6.653438, 7.069165, 5.746871], [1.170751, 5.943633, 19.773195], [6.844509, 8.313525, 17.516917], [3.954716, 4.983656, 19.80719], [2.244908, 4.701333, 17.493783], [0.858774, 8.904425, 19.780945], [6.432048, 11.292257, 17.528456], [3.429925, 7.863801, 19.786144], [1.776391, 7.589138, 17.486836], [6.15292, 6.705846, 19.74082], [4.504091, 6.54774, 17.478863], [3.048003, 10.817804, 19.795712], [-0.082678, 2.889763, 17.499413], [5.790008, 9.668751, 19.694993], [4.066566, 9.430247, 17.521208], [1.168526, 6.049683, 15.154931], [6.810891, 8.390116, 12.883202], [3.883776, 4.976545, 15.156682], [2.197579, 4.753977, 12.843856], [8.079092, 11.506909, 15.157321], [6.388046, 11.283152, 12.881385], [3.459096, 7.885993, 15.163259], [1.777458, 7.655188, 12.85916], [6.186346, 6.784234, 15.162341], [4.50831, 6.570726, 12.861038], [1.581418, 3.165048, 15.152032], [-0.109703, 2.934877, 12.876815], [5.772377, 9.695536, 15.189915], [4.07916, 9.461218, 12.878002], [1.093603, 6.145636, 10.500593], [6.792649, 8.437457, 8.155329], [3.916022, 5.030699, 10.515055], [2.204797, 4.88533, 8.359001], [8.069847, 11.546468, 10.511447], [4.847845, 3.574892, 8.330258], [3.43162, 7.874603, 10.500867], [1.802949, 7.727773, 8.225757], [6.184121, 6.860815, 10.544884], [4.607802, 6.547211, 8.20723], [1.56916, 3.175726, 10.502707], [7.179661, 5.549151, 8.328], [5.732114, 9.707149, 10.559469], [4.037583, 9.481373, 8.299514]]}, "relaxed_by_dft_angstrom": {"symbols": ["Ti", "Ti", "Ti", "Ti", "Ti", "Ti", "Ti", "Ti", "Ti", "Ti", "Ti", "Ti", "Ti", "Ti", "Ti", "Ti", "Ti", "Ti", "Ti", "Ti", "Ti", "Ti", "Ti", "Ti", "Ti", "Ti", "Ti", "Ti", "Ti", "Ti", "Ti", "Sb", "Ti", "Ti", "Ti", "Ti", "Ti", "Ti", "Ti", "Ti", "Ti", "Ti", "Ti", "Ti", "Ti", "Ti", "Ti", "Ti", "Ti", "Ti", "Ti", "Ti", "Ti", "Ti", "Ti", "Ti", "Ti", "Ti", "Ti", "Ti", "Ti", "Ti", "Ti", "Ti", "Ti", "Ti", "Ti", "Ti", "Ti", "Ti", "Ti", "Ti", "Ti", "Ti", "Ti", "Ti", "Ti", "Ti", "Ti", "Ti", "Ti", "Ti", "Ti", "Ti"], "cell": [[7.33775, 2.541871, 0.0], [1.46755, 7.625613, 0.0], [-0.807153, 4.109358, 27.962689]], "positions": [[0.026051, 4.462801, 22.179906], [5.853406, 6.16944, 24.491782], [1.486587, 7.084957, 22.219285], [0.006084, 6.129526, 24.462697], [2.869533, 9.496253, 22.198073], [1.406057, 8.698466, 24.498558], [2.821965, 4.468367, 22.239511], [2.903182, 11.204841, 24.508503], [4.39307, 6.937477, 22.190396], [2.904387, 6.156524, 24.488385], [5.835449, 9.540619, 22.291016], [4.341872, 8.668265, 24.468326], [7.243686, 12.148277, 22.206833], [5.832613, 11.264435, 24.472523], [-0.017702, 4.436845, 26.823041], [8.117251, 9.635126, 1.158962], [1.435994, 6.980722, 26.830924], [0.785574, 2.001378, 1.18632], [2.910589, 9.511069, 26.820016], [2.285883, 4.540274, 1.173155], [4.376527, 12.056243, 26.830513], [3.717147, 7.074744, 1.164181], [4.377895, 6.976952, 26.818837], [3.709599, 1.996376, 1.151801], [5.849797, 9.511193, 26.805121], [5.203248, 4.556615, 1.160355], [7.316041, 12.06976, 26.823397], [6.678074, 7.059866, 1.149358], [2.277986, 7.900297, 3.475201], [8.051033, 9.546998, 5.716982], [2.250311, 2.816017, 3.503553], [0.829011, 1.923988, 5.904771], [3.775339, 5.365601, 3.529494], [2.254442, 4.543222, 5.750822], [5.260053, 7.905011, 3.460767], [3.777861, 7.077855, 5.734072], [5.141826, 2.836325, 3.467001], [5.267157, 9.548668, 5.786492], [6.658926, 5.318262, 3.4959], [5.204124, 4.492316, 5.867717], [8.161038, 7.930342, 3.456038], [6.687529, 7.026088, 5.742742], [1.164227, 5.96194, 19.778999], [6.839922, 8.322889, 17.51733], [3.950071, 4.992831, 19.809632], [2.241015, 4.710493, 17.496234], [0.847768, 8.91865, 19.768873], [6.427467, 11.29657, 17.525605], [3.424586, 7.878897, 19.787347], [1.774487, 7.599322, 17.48661], [6.147382, 6.71769, 19.748273], [4.501578, 6.555157, 17.476669], [3.038919, 10.834363, 19.799817], [-0.080985, 2.896867, 17.500955], [5.781932, 9.681399, 19.698099], [4.065668, 9.44116, 17.519208], [1.162049, 6.05663, 15.162645], [6.804619, 8.394853, 12.88212], [3.880201, 4.982192, 15.160216], [2.187629, 4.766446, 12.851918], [8.072441, 11.513294, 15.155528], [6.385067, 11.286891, 12.879915], [3.455954, 7.892536, 15.1647], [1.774617, 7.658886, 12.860007], [6.183462, 6.79007, 15.163154], [4.50462, 6.585448, 12.859408], [1.577209, 3.169156, 15.156869], [-0.113134, 2.947847, 12.870531], [5.765159, 9.704014, 15.187715], [4.071954, 9.469943, 12.87309], [1.079684, 6.150627, 10.512086], [6.785002, 8.473796, 8.11551], [3.890115, 5.050645, 10.531982], [2.19167, 4.924336, 8.341981], [8.086767, 11.56501, 10.512319], [4.835392, 3.630699, 8.366614], [3.424681, 7.878367, 10.501621], [1.78692, 7.740392, 8.229201], [6.171031, 6.874045, 10.539417], [4.607553, 6.553706, 8.208226], [1.571173, 3.201893, 10.499018], [7.173768, 5.597753, 8.302481], [5.725737, 9.705101, 10.560013], [4.031009, 9.503387, 8.289693]]}}, {"cell": "Σ7(0001) twist boundary with one Sb", "site": "in place of one Ti, 0.2 Å from site 2, with like sites only 2.93 Å apart, 12 neighbours at 2.83–2.99 Å and the next at 4.08", "energy_from_the_grain_eV": -0.397, "k_mesh": [5, 5, 1], "energy_eV": -214360.8213938852, "stress_GPa": [[0.3464, 0.0483, -0.3418], [0.0483, 0.249, -0.3776], [-0.3418, -0.3776, -0.3544]], "total_site_moment_bohr_magnetons": 0.0, "start_made_by": "relaxation in the learned potential PET-MAD", "start_angstrom": {"symbols": ["Ti", "Ti", "Ti", "Ti", "Ti", "Ti", "Ti", "Ti", "Ti", "Ti", "Ti", "Ti", "Ti", "Ti", "Ti", "Ti", "Ti", "Ti", "Ti", "Ti", "Ti", "Ti", "Ti", "Ti", "Ti", "Ti", "Ti", "Ti", "Ti", "Ti", "Ti", "Ti", "Ti", "Ti", "Ti", "Ti", "Ti", "Ti", "Ti", "Ti", "Ti", "Ti", "Ti", "Ti", "Ti", "Ti", "Ti", "Ti", "Ti", "Ti", "Sb", "Ti", "Ti", "Ti", "Ti", "Ti", "Ti", "Ti", "Ti", "Ti", "Ti", "Ti", "Ti", "Ti", "Ti", "Ti", "Ti", "Ti", "Ti", "Ti", "Ti", "Ti", "Ti", "Ti", "Ti", "Ti", "Ti", "Ti", "Ti", "Ti", "Ti", "Ti", "Ti", "Ti"], "cell": [[7.33775, 2.541871, 0.0], [1.46755, 7.625613, 0.0], [-0.807153, 4.109358, 27.962689]], "positions": [[0.081679, 4.635013, 22.282294], [5.920974, 6.309932, 24.518322], [1.518012, 7.21575, 22.130963], [0.052228, 6.316734, 24.499028], [3.002783, 9.573945, 22.279493], [1.457914, 8.84125, 24.496072], [2.820417, 4.647022, 22.172677], [2.979395, 11.350127, 24.526785], [4.46844, 7.133722, 22.328129], [2.912749, 6.312772, 24.486936], [5.919132, 9.827415, 22.340234], [4.425988, 8.835116, 24.519901], [7.372198, 12.307063, 22.203241], [5.884568, 11.489422, 24.475646], [0.019192, 4.612765, 26.844966], [8.140643, 9.794137, 1.185578], [1.484214, 7.152271, 26.850635], [0.806632, 2.166717, 1.175821], [2.93201, 9.672949, 26.864145], [2.278646, 4.712863, 1.21015], [4.415458, 12.229682, 26.84388], [3.741315, 7.255843, 1.185484], [4.417454, 7.129227, 26.851792], [3.745392, 2.169454, 1.174621], [5.881497, 9.695344, 26.827194], [5.217932, 4.716926, 1.176036], [7.362601, 12.225649, 26.856078], [6.677397, 7.248502, 1.17042], [2.243856, 8.056496, 3.508872], [8.045984, 9.749863, 5.807179], [2.268731, 2.95873, 3.536658], [0.831504, 2.078231, 5.799641], [3.76919, 5.564468, 3.545722], [2.261035, 4.679959, 5.714232], [5.199029, 8.080138, 3.516768], [3.684543, 7.298518, 5.810084], [5.190181, 3.024651, 3.506424], [5.262249, 9.748304, 5.79427], [6.692716, 5.525101, 3.499338], [5.22434, 4.723524, 5.821626], [8.09701, 8.092812, 3.541498], [6.609414, 7.138344, 5.774444], [1.157591, 5.854867, 19.760215], [6.787127, 8.170544, 17.487908], [3.887328, 4.764618, 19.706261], [2.211046, 4.566848, 17.44425], [0.707471, 8.711806, 19.669816], [6.338422, 11.048744, 17.461993], [3.345616, 7.730609, 19.799361], [1.748311, 7.436382, 17.456554], [6.116221, 6.587858, 19.817704], [4.47141, 6.398912, 17.474229], [2.988563, 10.696703, 19.810396], [-0.159377, 2.750815, 17.46605], [5.678648, 9.507216, 19.736928], [3.958, 9.315315, 17.514656], [1.110646, 5.90218, 15.131885], [6.783956, 8.228594, 12.848619], [3.852943, 4.828532, 15.122749], [2.175947, 4.591621, 12.816374], [8.046306, 11.349013, 15.128983], [6.369036, 11.114274, 12.854148], [3.420044, 7.716747, 15.151233], [1.763127, 7.492259, 12.840836], [6.15078, 6.626613, 15.174395], [4.496, 6.401387, 12.842353], [1.53614, 3.009201, 15.134853], [-0.130779, 2.77456, 12.846541], [5.714189, 9.516254, 15.160112], [4.057587, 9.308296, 12.84958], [1.118147, 5.973645, 10.482686], [6.807029, 8.328544, 8.211671], [3.900575, 4.848812, 10.490037], [2.195612, 4.615615, 8.311064], [8.059716, 11.389633, 10.50807], [4.94476, 3.457845, 8.242947], [3.464682, 7.728326, 10.524417], [1.853235, 7.583835, 8.249018], [6.19741, 6.688225, 10.517422], [4.569332, 6.396942, 8.228529], [1.540699, 2.993646, 10.483395], [7.146152, 5.371598, 8.21308], [5.725922, 9.570071, 10.522997], [4.040665, 9.300343, 8.207355]]}, "relaxed_by_dft_angstrom": {"symbols": ["Ti", "Ti", "Ti", "Ti", "Ti", "Ti", "Ti", "Ti", "Ti", "Ti", "Ti", "Ti", "Ti", "Ti", "Ti", "Ti", "Ti", "Ti", "Ti", "Ti", "Ti", "Ti", "Ti", "Ti", "Ti", "Ti", "Ti", "Ti", "Ti", "Ti", "Ti", "Ti", "Ti", "Ti", "Ti", "Ti", "Ti", "Ti", "Ti", "Ti", "Ti", "Ti", "Ti", "Ti", "Ti", "Ti", "Ti", "Ti", "Ti", "Ti", "Sb", "Ti", "Ti", "Ti", "Ti", "Ti", "Ti", "Ti", "Ti", "Ti", "Ti", "Ti", "Ti", "Ti", "Ti", "Ti", "Ti", "Ti", "Ti", "Ti", "Ti", "Ti", "Ti", "Ti", "Ti", "Ti", "Ti", "Ti", "Ti", "Ti", "Ti", "Ti", "Ti", "Ti"], "cell": [[7.33775, 2.541871, 0.0], [1.46755, 7.625613, 0.0], [-0.807153, 4.109358, 27.962689]], "positions": [[0.11463, 4.643597, 22.291078], [5.936432, 6.311973, 24.527995], [1.543394, 7.236923, 22.102471], [0.064875, 6.360707, 24.488939], [3.055388, 9.600585, 22.258533], [1.502186, 8.854351, 24.472847], [2.862169, 4.658467, 22.199219], [3.013619, 11.365976, 24.521606], [4.487685, 7.173107, 22.310079], [2.91818, 6.321879, 24.475849], [5.958693, 9.852686, 22.312895], [4.466014, 8.862474, 24.522516], [7.375673, 12.311456, 22.202805], [5.906903, 11.481876, 24.49421], [0.032593, 4.627752, 26.84178], [8.153089, 9.806086, 1.184452], [1.498209, 7.161716, 26.84654], [0.823004, 2.171976, 1.174135], [2.950034, 9.68478, 26.859024], [2.29042, 4.721483, 1.203382], [4.433626, 12.240866, 26.848683], [3.752824, 7.262064, 1.178783], [4.430686, 7.132694, 26.844068], [3.758937, 2.178671, 1.174475], [5.900944, 9.704678, 26.838184], [5.225523, 4.720304, 1.175358], [7.385888, 12.230998, 26.852894], [6.691238, 7.258365, 1.173022], [2.258218, 8.068598, 3.512858], [8.060788, 9.770777, 5.809613], [2.279603, 2.977317, 3.531984], [0.847252, 2.101666, 5.795011], [3.77833, 5.575291, 3.541103], [2.272702, 4.700912, 5.714495], [5.202605, 8.09079, 3.518781], [3.69675, 7.318449, 5.812396], [5.204107, 3.037437, 3.506447], [5.270223, 9.769658, 5.789388], [6.701045, 5.537141, 3.497612], [5.235121, 4.743719, 5.827382], [8.108275, 8.107236, 3.540916], [6.620594, 7.161565, 5.768979], [1.088856, 5.817959, 19.751985], [6.733629, 8.171061, 17.478421], [3.877321, 4.730621, 19.744645], [2.175521, 4.545857, 17.456902], [0.669019, 8.699091, 19.67411], [6.305123, 11.026628, 17.457588], [3.308066, 7.709505, 19.787049], [1.726686, 7.422375, 17.414514], [6.067857, 6.560554, 19.89766], [4.452077, 6.358964, 17.47861], [2.932947, 10.691028, 19.810837], [-0.152134, 2.771034, 17.479512], [5.624188, 9.459707, 19.748132], [3.9631, 9.300335, 17.493738], [1.092394, 5.879833, 15.140302], [6.776278, 8.214751, 12.846618], [3.82283, 4.818186, 15.133121], [2.163816, 4.579316, 12.820643], [8.027841, 11.348741, 15.145506], [6.364676, 11.114635, 12.850107], [3.424362, 7.705573, 15.155199], [1.752096, 7.485104, 12.842657], [6.128272, 6.61394, 15.176452], [4.485508, 6.392611, 12.844477], [1.528421, 2.991016, 15.143339], [-0.137367, 2.764064, 12.850334], [5.710125, 9.516354, 15.15369], [4.052813, 9.297997, 12.842868], [1.116854, 5.96236, 10.48244], [6.797886, 8.309804, 8.216169], [3.88826, 4.832775, 10.493559], [2.184378, 4.597581, 8.308687], [8.053332, 11.381355, 10.504668], [4.933351, 3.44796, 8.235702], [3.454167, 7.720563, 10.525614], [1.836273, 7.56957, 8.251311], [6.189483, 6.672616, 10.51462], [4.552269, 6.378066, 8.235864], [1.534071, 2.985082, 10.486737], [7.135561, 5.355037, 8.214584], [5.72109, 9.558576, 10.522495], [4.033115, 9.287366, 8.200694]]}}, {"cell": "Σ7(0001) twist boundary with one Sb", "site": "in place of one Ti, 0.0 Å from site 6, with like sites only 2.92 Å apart, 12 neighbours at 2.84–3.00 Å and the next at 4.14", "energy_from_the_grain_eV": -0.116, "k_mesh": [5, 5, 1], "energy_eV": -214360.5408713976, "stress_GPa": [[0.1647, -0.0262, -0.016], [-0.0262, 0.3359, 0.1589], [-0.016, 0.1589, -0.2859]], "total_site_moment_bohr_magnetons": 0.0, "start_made_by": "relaxation in the learned potential PET-MAD", "start_angstrom": {"symbols": ["Ti", "Ti", "Ti", "Ti", "Ti", "Ti", "Ti", "Sb", "Ti", "Ti", "Ti", "Ti", "Ti", "Ti", "Ti", "Ti", "Ti", "Ti", "Ti", "Ti", "Ti", "Ti", "Ti", "Ti", "Ti", "Ti", "Ti", "Ti", "Ti", "Ti", "Ti", "Ti", "Ti", "Ti", "Ti", "Ti", "Ti", "Ti", "Ti", "Ti", "Ti", "Ti", "Ti", "Ti", "Ti", "Ti", "Ti", "Ti", "Ti", "Ti", "Ti", "Ti", "Ti", "Ti", "Ti", "Ti", "Ti", "Ti", "Ti", "Ti", "Ti", "Ti", "Ti", "Ti", "Ti", "Ti", "Ti", "Ti", "Ti", "Ti", "Ti", "Ti", "Ti", "Ti", "Ti", "Ti", "Ti", "Ti", "Ti", "Ti", "Ti", "Ti", "Ti", "Ti"], "cell": [[7.33775, 2.541871, 0.0], [1.46755, 7.625613, 0.0], [-0.807153, 4.109358, 27.962689]], "positions": [[0.008876, 4.417276, 22.139777], [5.803066, 6.134497, 24.497366], [1.51368, 7.1373, 22.181428], [0.023933, 6.186279, 24.476838], [2.923343, 9.496974, 22.198027], [1.365998, 8.728804, 24.509615], [2.82098, 4.482017, 22.218431], [2.897983, 11.24457, 24.51617], [4.40884, 6.942138, 22.181824], [2.889803, 6.251654, 24.49508], [5.914175, 9.498869, 22.256085], [4.414126, 8.684924, 24.475006], [7.188903, 12.123145, 22.189778], [5.848482, 11.236417, 24.48282], [-0.039713, 4.472388, 26.850348], [8.087645, 9.712045, 1.184318], [1.436938, 7.084612, 26.878816], [0.7798, 2.067344, 1.187555], [2.9022, 9.562547, 26.865962], [2.232052, 4.636244, 1.218477], [4.354437, 12.120939, 26.863512], [3.696075, 7.163232, 1.155735], [4.364182, 7.026535, 26.821512], [3.712599, 2.078733, 1.178617], [5.877494, 9.526485, 26.85252], [5.169192, 4.617712, 1.176174], [7.246664, 12.092399, 26.882232], [6.620105, 7.143981, 1.183793], [2.207499, 7.990158, 3.50796], [8.031728, 9.703859, 5.809378], [2.237708, 2.887224, 3.549516], [0.797786, 2.028356, 5.821321], [3.734851, 5.497124, 3.546908], [2.232147, 4.623411, 5.718297], [5.16416, 8.016628, 3.52319], [3.657879, 7.246042, 5.785232], [5.156435, 2.959676, 3.51323], [5.254653, 9.702172, 5.810691], [6.662241, 5.458452, 3.513476], [5.197889, 4.696554, 5.817315], [8.062664, 8.026556, 3.545866], [6.58602, 7.104998, 5.797035], [1.147668, 5.931498, 19.778759], [6.843998, 8.316309, 17.490695], [3.948127, 5.000161, 19.780471], [2.237985, 4.685726, 17.479325], [0.86513, 8.932474, 19.773902], [6.433177, 11.289102, 17.507616], [3.407382, 7.870929, 19.794697], [1.7728, 7.573212, 17.47747], [6.138511, 6.749376, 19.685979], [4.495733, 6.538135, 17.448589], [3.02597, 10.839998, 19.836735], [-0.076481, 2.874948, 17.48367], [5.782994, 9.694334, 19.676943], [4.064804, 9.41856, 17.511174], [1.179145, 6.011472, 15.13755], [6.82746, 8.325318, 12.858737], [3.889576, 4.939923, 15.13773], [2.215918, 4.684192, 12.822848], [8.086888, 11.467969, 15.145747], [6.40883, 11.213621, 12.860656], [3.469283, 7.852682, 15.153752], [1.801813, 7.588388, 12.847518], [6.196775, 6.746029, 15.142138], [4.530123, 6.49484, 12.842982], [1.592802, 3.12625, 15.14344], [-0.088702, 2.866498, 12.857512], [5.77984, 9.658724, 15.172466], [4.104843, 9.400145, 12.858188], [1.150383, 6.042527, 10.489216], [6.828042, 8.362921, 8.217624], [3.937902, 4.917268, 10.48829], [2.223123, 4.672495, 8.315813], [8.089074, 11.453425, 10.514929], [4.967194, 3.486222, 8.247064], [3.489871, 7.795253, 10.52414], [1.869891, 7.632043, 8.231193], [6.223619, 6.757758, 10.527333], [4.599025, 6.450058, 8.218908], [1.573337, 3.068038, 10.493452], [7.178883, 5.415352, 8.242831], [5.755459, 9.637766, 10.530581], [4.049179, 9.351412, 8.229075]]}, "relaxed_by_dft_angstrom": {"symbols": ["Ti", "Ti", "Ti", "Ti", "Ti", "Ti", "Ti", "Sb", "Ti", "Ti", "Ti", "Ti", "Ti", "Ti", "Ti", "Ti", "Ti", "Ti", "Ti", "Ti", "Ti", "Ti", "Ti", "Ti", "Ti", "Ti", "Ti", "Ti", "Ti", "Ti", "Ti", "Ti", "Ti", "Ti", "Ti", "Ti", "Ti", "Ti", "Ti", "Ti", "Ti", "Ti", "Ti", "Ti", "Ti", "Ti", "Ti", "Ti", "Ti", "Ti", "Ti", "Ti", "Ti", "Ti", "Ti", "Ti", "Ti", "Ti", "Ti", "Ti", "Ti", "Ti", "Ti", "Ti", "Ti", "Ti", "Ti", "Ti", "Ti", "Ti", "Ti", "Ti", "Ti", "Ti", "Ti", "Ti", "Ti", "Ti", "Ti", "Ti", "Ti", "Ti", "Ti", "Ti"], "cell": [[7.33775, 2.541871, 0.0], [1.46755, 7.625613, 0.0], [-0.807153, 4.109358, 27.962689]], "positions": [[0.003111, 4.402306, 22.118613], [5.82449, 6.162175, 24.49252], [1.514062, 7.129712, 22.18804], [0.047734, 6.16932, 24.477355], [2.903458, 9.48659, 22.180342], [1.371616, 8.74001, 24.512671], [2.800535, 4.460695, 22.178212], [2.900809, 11.235786, 24.511829], [4.402189, 6.920368, 22.140757], [2.915396, 6.221611, 24.486421], [5.906808, 9.489268, 22.263221], [4.403459, 8.684431, 24.471068], [7.170289, 12.122839, 22.187083], [5.821296, 11.23023, 24.480418], [-0.033472, 4.47529, 26.85781], [8.088813, 9.702502, 1.175378], [1.431029, 7.078466, 26.881039], [0.77933, 2.062353, 1.186893], [2.884929, 9.563538, 26.878569], [2.229308, 4.628226, 1.215564], [4.347665, 12.10623, 26.869622], [3.696395, 7.160448, 1.175193], [4.363418, 7.026226, 26.826437], [3.710399, 2.079505, 1.173331], [5.880645, 9.522518, 26.846477], [5.175039, 4.616469, 1.168886], [7.244346, 12.089395, 26.867312], [6.627283, 7.141553, 1.177692], [2.20649, 7.986, 3.508502], [8.032418, 9.700155, 5.811888], [2.239499, 2.883772, 3.549582], [0.801169, 2.027047, 5.822796], [3.740414, 5.495244, 3.549601], [2.235215, 4.62499, 5.718847], [5.167899, 8.022062, 3.5275], [3.663733, 7.253988, 5.793522], [5.158193, 2.960315, 3.51567], [5.26001, 9.704944, 5.810042], [6.663058, 5.459692, 3.511394], [5.201884, 4.694602, 5.82264], [8.068163, 8.027665, 3.541995], [6.590347, 7.103357, 5.794211], [1.148135, 5.937797, 19.788602], [6.846371, 8.322552, 17.486427], [3.951412, 5.015051, 19.804499], [2.235562, 4.694493, 17.486839], [0.86056, 8.928, 19.787118], [6.432815, 11.296992, 17.509364], [3.41193, 7.887362, 19.7791], [1.767677, 7.579806, 17.483418], [6.141243, 6.743262, 19.690795], [4.494763, 6.542514, 17.446085], [3.051039, 10.842059, 19.829438], [-0.05952, 2.86699, 17.492795], [5.790086, 9.692778, 19.687239], [4.077819, 9.430704, 17.51282], [1.182531, 6.013755, 15.143185], [6.82752, 8.325179, 12.859279], [3.88527, 4.936079, 15.142983], [2.214379, 4.688038, 12.827242], [8.083888, 11.467702, 15.150798], [6.408944, 11.217064, 12.861111], [3.465654, 7.856528, 15.15657], [1.801171, 7.591036, 12.849713], [6.196575, 6.74385, 15.151069], [4.53058, 6.50085, 12.847243], [1.592619, 3.12818, 15.148566], [-0.089852, 2.870016, 12.860135], [5.781138, 9.661101, 15.172882], [4.103872, 9.404596, 12.86051], [1.148304, 6.045587, 10.491191], [6.822946, 8.369537, 8.211519], [3.93406, 4.920029, 10.492594], [2.21832, 4.676817, 8.315888], [8.091346, 11.456203, 10.513221], [4.965022, 3.496285, 8.25067], [3.48681, 7.797885, 10.524936], [1.865508, 7.641147, 8.229629], [6.221489, 6.760507, 10.526764], [4.592164, 6.453872, 8.221273], [1.571528, 3.071783, 10.496331], [7.173619, 5.421318, 8.238433], [5.754446, 9.638941, 10.532202], [4.044279, 9.358483, 8.227548]]}}], "run_times": ["r²SCAN lattice constants in the DFT code (2 atoms): 86 s on 16 vCPUs (Intel Xeon).", "r²SCAN equation of state in the DFT code (2 atoms): 23 s on 16 vCPUs (Intel Xeon).", "vibrations with the learned potential PET-MAD (96 atoms): 45 s on 16 vCPUs (AMD EPYC).", "search for sites, and vibrations, with the learned potential PET-MAD, 4 runs (84 to 112 atoms): 114 to 333 s each on 16 vCPUs (AMD EPYC).", "r²SCAN relaxation, 14 runs (84 to 112 atoms): 31 to 3,731 s each on 16 vCPUs (AMD EPYC, Intel Xeon).", "search for the boundary's structure with the learned potential PET-MAD, 3 runs (84 to 112 atoms): 113 to 236 s each on 16 vCPUs (AMD EPYC, Intel Xeon)."]}